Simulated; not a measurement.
{"material": "Rh in Ti at 800 K", "family": "solutes at the grain boundaries of liners, plugs and other chip metals", "design": {"metal": "Ti", "solute": "Rh", "kelvin": 800}, "subject": "A solute's segregation to high-angle grain boundaries of a metal", "method": "The DFT code: r²SCAN with PAW at 420 eV and Gaussian smearing of 0.2 eV, extrapolated to none, with spin where the host is Co, and a starting spin on solutes that may keep one. One solute lies in a crystal of 96 to 128 atoms, or at one of three high-angle boundaries in a periodic bicrystal of 80 to 112. The learned potential PET-OMat (or PET-MAD, for Ti, and for O and F in Co, Mo and W) picks up to four sites at each, and DFT relaxes them. The boundaries' widths, the harmonic vibrations and the thermal expansion come from such a potential. White and Coghlan's isotherm combines the sites. Each energy is corrected, from DFT's stress, for the strain that the cell would release if the grain could swell or the boundary widen. The boundary's stiffness is the potential's.", "check_against_measurements": {"summary": "No usable free energy of one solute was found measured in any of these metals, so the checks are on others. On fourteen pairs in Cu, Ni, Al, Pt and Nb, the change between two solutes was 0.28 eV off, against 0.46 for predicting no change, and on ten in Fe it was 0.55 against 0.35, mostly since P and S were 1.1 and 0.7 eV too strong, with nearly every large change in the right direction. The measured values were about 0.6 of ours, so the error grows with the strength. Four pairs in hcp metals were checked, which is too few for a verdict. Ca and Y in Mg (−0.37 and −0.25 eV) were near the −0.32 and −0.27 that we derived from single boundaries' profiles (Mouhib 2024, whose own value from the peak is about −0.16, and Robson 2016). Co and Cr in Zr were too strong by 1.2 and 0.5 eV, against tracer diffusion's −0.07 and 0 (Corvalán Moya 2007), and the cause is unchecked. In an as-grown Ru film, which needn't be at equilibrium, one impurity that segregates in our calculation wasn't enriched at the boundaries (Wang and co-workers). Nothing checks the deepest site or the added volume, and the clean boundaries' energies, which the reports print, failed a check against hot metals, by threefold in W and Mo.", "properties": {"free energy of segregation to the boundaries": {"bar": "unchecked", "least_change_taken_as_resolved": "0.7 eV"}}, "failed": {"a clean boundary's energy": "an error in a change of 0.60 in the logarithm, against a bar of 0.30 and 0.50 for predicting no change"}}, "limits": "Three ordered boundaries stand for a polycrystal's. The sites fill independently, so solutes neither attract nor repel one another, beyond their own images 5 to 10 Å away. Whether the solute would dissolve or precipitate isn't tested. A site is set aside if the boundary rebuilds around it and stays so without the solute. In the small cell one grain can slide about 1 Å towards a solute. Such sites are kept, and their number is rough. A solute with no preference comes out near −0.05 eV, since the sites that are counted can make several monolayers. The boundaries in Ti, hcp Co and Au include twins or other boundaries of low energy, since some that are more general rebuild in the potential. r²SCAN in the DFT code gives hcp Co a fault of −75 mJ/m², against a measured 27 (Korner 1983), and magnetises Pd, which is held nonmagnetic here. The causes are unchecked. A solute with spin starts from one state in each cell, and no lower one is sought. In test cells of non-magnetic metals, of which only Cu's had a grain boundary, other starts lowered none by more than 0.13 eV, except Co in Au (0.7 eV). At the twist boundaries of Ti and hcp Co, the k-mesh lacks some of the cell's symmetry along its long axis, which the DFT code may warn of. The effect wasn't measured.", "values": [{"property": "volume that one dissolved atom adds", "value": -4.959, "unit": "Å³"}, {"property": "free energy of segregation to the boundaries", "value": -0.628, "unit": "eV"}, {"property": "segregation energy at the deepest site that was calculated", "value": -0.77, "unit": "eV"}], "free_energy_of_segregation_eV_by_kelvin": {"400": -0.622, "500": -0.623, "600": -0.624, "700": -0.626, "800": -0.628, "900": -0.63}, "report": "Ti is hcp here, with a = 2.935 Å, c = 4.637 Å and a bulk modulus of 118 GPa.\nIn the grain, Rh (in place of one Ti, 12 neighbours at 2.58–3.27 Å and the next at 3.72) changes the volume by -4.96 Å³, or -29% of one Ti atom's. The learned potential PET-MAD relaxed that cell, and r²SCAN relaxed it further.\nThe energy to move one Rh from the grain to each site, without vibrations, so that a negative one attracts it. The learned potential PET-MAD picked and first relaxed these sites, and r²SCAN in the DFT code relaxed them further wherever its forces asked for that. A site's number names a place in that clean boundary, and is the same for every solute in this metal. Its count can take in other sites that are nearly alike.\n  Σ13(31-40) tilt, clean 0.84 J/m² at 0 K:\n    -0.77 eV, counted as 2.0 sites/nm² (in place of one Ti, 0.5 Å from site 5, 11 neighbours at 2.34–3.27 Å and the next at 3.51)\n    -0.68 eV, counted as 4.1 sites/nm² (in place of one Ti, 0.2 Å from site 2, 3 neighbours at 2.30–2.53 Å and the next at 2.80)\n    -0.68 eV, counted as 2.0 sites/nm² (in place of one Ti, 0.4 Å from site 1, 5 neighbours at 2.34–2.77 Å and the next at 2.92)\n    -0.45 eV, counted as 2.0 sites/nm² (interstitial, 12 neighbours at 2.49–3.32 Å and the next at 3.73)\n  (10-11) twin, clean 0.12 J/m² at 0 K:\n    -0.59 eV, counted as 6.4 sites/nm² (in place of one Ti, 0.6 Å from site 2, with like sites only 2.94 Å apart, 7 neighbours at 2.52–2.70 Å and the next at 3.18)\n    -0.22 eV, counted as 6.4 sites/nm² (in place of one Ti, 0.4 Å from site 5, with like sites only 2.82 Å apart, 11 neighbours at 2.55–3.26 Å and the next at 3.51)\n    -0.14 eV, counted as 6.4 sites/nm² (in place of one Ti, 0.4 Å from site 3, with like sites only 2.87 Å apart, 11 neighbours at 2.55–3.29 Å and the next at 3.51)\n  Σ7(0001) twist, clean 0.39 J/m² at 0 K:\n    -0.42 eV, counted as 11.5 sites/nm² (in place of one Ti, 0.2 Å from site 3, with like sites only 2.95 Å apart, 12 neighbours at 2.48–3.21 Å and the next at 3.80)\n    -0.34 eV, counted as 11.5 sites/nm² (in place of one Ti, 0.1 Å from site 2, with like sites only 2.93 Å apart, 12 neighbours at 2.42–3.12 Å and the next at 4.00), with an unstable mode in the potential\n    -0.27 eV, counted as 3.8 sites/nm² (in place of one Ti, 0.8 Å from site 1, with like sites only 2.60 Å apart, 5 neighbours at 2.45–2.72 Å and the next at 2.95)\nTo the three boundaries together, at 800 K and a quarter of a monolayer, the free energy of segregation is -0.63 eV. It would be -0.54 without the vibrations and thermal expansion, which are the learned potential's, on the structures that it relaxed.", "cells": [{"cell": "clean grain", "k_mesh": [5, 5, 4], "energy_eV": -240419.26746947475, "stress_GPa": [[-0.0823, -0.0, 0.0], [-0.0, -0.0823, 0.0], [0.0, 0.0, -0.0944]], "total_site_moment_bohr_magnetons": 0.0, "start_made_by": "the ideal lattice", "start_angstrom": {"symbols": ["Ti", "Ti", "Ti", "Ti", "Ti", "Ti", "Ti", "Ti", "Ti", "Ti", "Ti", "Ti", "Ti", "Ti", "Ti", "Ti", "Ti", "Ti", "Ti", "Ti", "Ti", "Ti", "Ti", "Ti", "Ti", "Ti", "Ti", "Ti", "Ti", "Ti", "Ti", "Ti", "Ti", "Ti", "Ti", "Ti", "Ti", "Ti", "Ti", "Ti", "Ti", "Ti", "Ti", "Ti", "Ti", "Ti", "Ti", "Ti", "Ti", "Ti", "Ti", "Ti", "Ti", "Ti", "Ti", "Ti", "Ti", "Ti", "Ti", "Ti", "Ti", "Ti", "Ti", "Ti", "Ti", "Ti", "Ti", "Ti", "Ti", "Ti", "Ti", "Ti", "Ti", "Ti", "Ti", "Ti", "Ti", "Ti", "Ti", "Ti", "Ti", "Ti", "Ti", "Ti", "Ti", "Ti", "Ti", "Ti", "Ti", "Ti", "Ti", "Ti", "Ti", "Ti", "Ti", "Ti"], "cell": [[11.7404, 0.0, 0.0], [-5.8702, 10.167485, 0.0], [0.0, 0.0, 13.9107]], "positions": [[0.0, 0.0, 0.0], [0.0, 1.694581, 2.31845], [0.0, 0.0, 4.6369], [0.0, 1.694581, 6.95535], [0.0, 0.0, 9.2738], [0.0, 1.694581, 11.59225], [-1.46755, 2.541871, 0.0], [-1.46755, 4.236452, 2.31845], [-1.46755, 2.541871, 4.6369], [-1.46755, 4.236452, 6.95535], [-1.46755, 2.541871, 9.2738], [-1.46755, 4.236452, 11.59225], [-2.9351, 5.083742, 0.0], [-2.9351, 6.778323, 2.31845], [-2.9351, 5.083742, 4.6369], [-2.9351, 6.778323, 6.95535], [-2.9351, 5.083742, 9.2738], [-2.9351, 6.778323, 11.59225], [-4.40265, 7.625613, 0.0], [-4.40265, 9.320194, 2.31845], [-4.40265, 7.625613, 4.6369], [-4.40265, 9.320194, 6.95535], [-4.40265, 7.625613, 9.2738], [-4.40265, 9.320194, 11.59225], [2.9351, 0.0, 0.0], [2.9351, 1.694581, 2.31845], [2.9351, 0.0, 4.6369], [2.9351, 1.694581, 6.95535], [2.9351, 0.0, 9.2738], [2.9351, 1.694581, 11.59225], [1.46755, 2.541871, 0.0], [1.46755, 4.236452, 2.31845], [1.46755, 2.541871, 4.6369], [1.46755, 4.236452, 6.95535], [1.46755, 2.541871, 9.2738], [1.46755, 4.236452, 11.59225], [0.0, 5.083742, 0.0], [0.0, 6.778323, 2.31845], [0.0, 5.083742, 4.6369], [0.0, 6.778323, 6.95535], [0.0, 5.083742, 9.2738], [0.0, 6.778323, 11.59225], [-1.46755, 7.625613, 0.0], [-1.46755, 9.320194, 2.31845], [-1.46755, 7.625613, 4.6369], [-1.46755, 9.320194, 6.95535], [-1.46755, 7.625613, 9.2738], [-1.46755, 9.320194, 11.59225], [5.8702, 0.0, 0.0], [5.8702, 1.694581, 2.31845], [5.8702, 0.0, 4.6369], [5.8702, 1.694581, 6.95535], [5.8702, 0.0, 9.2738], [5.8702, 1.694581, 11.59225], [4.40265, 2.541871, 0.0], [4.40265, 4.236452, 2.31845], [4.40265, 2.541871, 4.6369], [4.40265, 4.236452, 6.95535], [4.40265, 2.541871, 9.2738], [4.40265, 4.236452, 11.59225], [2.9351, 5.083742, 0.0], [2.9351, 6.778323, 2.31845], [2.9351, 5.083742, 4.6369], [2.9351, 6.778323, 6.95535], [2.9351, 5.083742, 9.2738], [2.9351, 6.778323, 11.59225], [1.46755, 7.625613, 0.0], [1.46755, 9.320194, 2.31845], [1.46755, 7.625613, 4.6369], [1.46755, 9.320194, 6.95535], [1.46755, 7.625613, 9.2738], [1.46755, 9.320194, 11.59225], [8.8053, 0.0, 0.0], [8.8053, 1.694581, 2.31845], [8.8053, 0.0, 4.6369], [8.8053, 1.694581, 6.95535], [8.8053, 0.0, 9.2738], [8.8053, 1.694581, 11.59225], [7.33775, 2.541871, 0.0], [7.33775, 4.236452, 2.31845], [7.33775, 2.541871, 4.6369], [7.33775, 4.236452, 6.95535], [7.33775, 2.541871, 9.2738], [7.33775, 4.236452, 11.59225], [5.8702, 5.083742, 0.0], [5.8702, 6.778323, 2.31845], [5.8702, 5.083742, 4.6369], [5.8702, 6.778323, 6.95535], [5.8702, 5.083742, 9.2738], [5.8702, 6.778323, 11.59225], [4.40265, 7.625613, 0.0], [4.40265, 9.320194, 2.31845], [4.40265, 7.625613, 4.6369], [4.40265, 9.320194, 6.95535], [4.40265, 7.625613, 9.2738], [4.40265, 9.320194, 11.59225]]}, "relaxed_by_dft_angstrom": {"symbols": ["Ti", "Ti", "Ti", "Ti", "Ti", "Ti", "Ti", "Ti", "Ti", "Ti", "Ti", "Ti", "Ti", "Ti", "Ti", "Ti", "Ti", "Ti", "Ti", "Ti", "Ti", "Ti", "Ti", "Ti", "Ti", "Ti", "Ti", "Ti", "Ti", "Ti", "Ti", "Ti", "Ti", "Ti", "Ti", "Ti", "Ti", "Ti", "Ti", "Ti", "Ti", "Ti", "Ti", "Ti", "Ti", "Ti", "Ti", "Ti", "Ti", "Ti", "Ti", "Ti", "Ti", "Ti", "Ti", "Ti", "Ti", "Ti", "Ti", "Ti", "Ti", "Ti", "Ti", "Ti", "Ti", "Ti", "Ti", "Ti", "Ti", "Ti", "Ti", "Ti", "Ti", "Ti", "Ti", "Ti", "Ti", "Ti", "Ti", "Ti", "Ti", "Ti", "Ti", "Ti", "Ti", "Ti", "Ti", "Ti", "Ti", "Ti", "Ti", "Ti", "Ti", "Ti", "Ti", "Ti"], "cell": [[11.7404, 0.0, 0.0], [-5.8702, 10.167485, 0.0], [0.0, 0.0, 13.9107]], "positions": [[-0.0, -0.0, -0.0], [0.0, 1.694581, 2.31845], [-0.0, -0.0, 4.6369], [0.0, 1.694581, 6.95535], [-0.0, -0.0, 9.2738], [0.0, 1.694581, 11.59225], [-1.46755, 2.541871, -0.0], [-1.46755, 4.236452, 2.31845], [-1.46755, 2.541871, 4.6369], [-1.46755, 4.236452, 6.95535], [-1.46755, 2.541871, 9.2738], [-1.46755, 4.236452, 11.59225], [-2.9351, 5.083742, -0.0], [-2.9351, 6.778323, 2.31845], [-2.9351, 5.083742, 4.6369], [-2.9351, 6.778323, 6.95535], [-2.9351, 5.083742, 9.2738], [-2.9351, 6.778323, 11.59225], [-4.40265, 7.625613, -0.0], [-4.40265, 9.320194, 2.31845], [-4.40265, 7.625613, 4.6369], [-4.40265, 9.320194, 6.95535], [-4.40265, 7.625613, 9.2738], [-4.40265, 9.320194, 11.59225], [2.9351, -0.0, -0.0], [2.9351, 1.694581, 2.31845], [2.9351, -0.0, 4.6369], [2.9351, 1.694581, 6.95535], [2.9351, -0.0, 9.2738], [2.9351, 1.694581, 11.59225], [1.46755, 2.541871, -0.0], [1.46755, 4.236452, 2.31845], [1.46755, 2.541871, 4.6369], [1.46755, 4.236452, 6.95535], [1.46755, 2.541871, 9.2738], [1.46755, 4.236452, 11.59225], [-0.0, 5.083742, -0.0], [-0.0, 6.778323, 2.31845], [-0.0, 5.083742, 4.6369], [-0.0, 6.778323, 6.95535], [-0.0, 5.083742, 9.2738], [-0.0, 6.778323, 11.59225], [-1.46755, 7.625613, -0.0], [-1.46755, 9.320194, 2.31845], [-1.46755, 7.625613, 4.6369], [-1.46755, 9.320194, 6.95535], [-1.46755, 7.625613, 9.2738], [-1.46755, 9.320194, 11.59225], [5.8702, -0.0, -0.0], [5.8702, 1.694581, 2.31845], [5.8702, -0.0, 4.6369], [5.8702, 1.694581, 6.95535], [5.8702, -0.0, 9.2738], [5.8702, 1.694581, 11.59225], [4.40265, 2.541871, -0.0], [4.40265, 4.236452, 2.31845], [4.40265, 2.541871, 4.6369], [4.40265, 4.236452, 6.95535], [4.40265, 2.541871, 9.2738], [4.40265, 4.236452, 11.59225], [2.9351, 5.083742, -0.0], [2.9351, 6.778323, 2.31845], [2.9351, 5.083742, 4.6369], [2.9351, 6.778323, 6.95535], [2.9351, 5.083742, 9.2738], [2.9351, 6.778323, 11.59225], [1.46755, 7.625613, -0.0], [1.46755, 9.320194, 2.31845], [1.46755, 7.625613, 4.6369], [1.46755, 9.320194, 6.95535], [1.46755, 7.625613, 9.2738], [1.46755, 9.320194, 11.59225], [8.8053, -0.0, -0.0], [8.8053, 1.694581, 2.31845], [8.8053, -0.0, 4.6369], [8.8053, 1.694581, 6.95535], [8.8053, -0.0, 9.2738], [8.8053, 1.694581, 11.59225], [7.33775, 2.541871, -0.0], [7.33775, 4.236452, 2.31845], [7.33775, 2.541871, 4.6369], [7.33775, 4.236452, 6.95535], [7.33775, 2.541871, 9.2738], [7.33775, 4.236452, 11.59225], [5.8702, 5.083742, -0.0], [5.8702, 6.778323, 2.31845], [5.8702, 5.083742, 4.6369], [5.8702, 6.778323, 6.95535], [5.8702, 5.083742, 9.2738], [5.8702, 6.778323, 11.59225], [4.40265, 7.625613, -0.0], [4.40265, 9.320194, 2.31845], [4.40265, 7.625613, 4.6369], [4.40265, 9.320194, 6.95535], [4.40265, 7.625613, 9.2738], [4.40265, 9.320194, 11.59225]]}}, {"cell": "grain with one Rh", "site": "in place of one Ti, 12 neighbours at 2.58–3.27 Å and the next at 3.72", "energy_from_the_grain_eV": 0.0, "k_mesh": [5, 5, 4], "energy_eV": -244331.1209947509, "stress_GPa": [[0.4043, 0.291, -0.0], [0.291, 0.0683, -0.0], [-0.0, -0.0, 0.3211]], "total_site_moment_bohr_magnetons": 0.0, "start_made_by": "relaxation in the learned potential PET-MAD", "start_angstrom": {"symbols": ["Rh", "Ti", "Ti", "Ti", "Ti", "Ti", "Ti", "Ti", "Ti", "Ti", "Ti", "Ti", "Ti", "Ti", "Ti", "Ti", "Ti", "Ti", "Ti", "Ti", "Ti", "Ti", "Ti", "Ti", "Ti", "Ti", "Ti", "Ti", "Ti", "Ti", "Ti", "Ti", "Ti", "Ti", "Ti", "Ti", "Ti", "Ti", "Ti", "Ti", "Ti", "Ti", "Ti", "Ti", "Ti", "Ti", "Ti", "Ti", "Ti", "Ti", "Ti", "Ti", "Ti", "Ti", "Ti", "Ti", "Ti", "Ti", "Ti", "Ti", "Ti", "Ti", "Ti", "Ti", "Ti", "Ti", "Ti", "Ti", "Ti", "Ti", "Ti", "Ti", "Ti", "Ti", "Ti", "Ti", "Ti", "Ti", "Ti", "Ti", "Ti", "Ti", "Ti", "Ti", "Ti", "Ti", "Ti", "Ti", "Ti", "Ti", "Ti", "Ti", "Ti", "Ti", "Ti", "Ti"], "cell": [[11.7404, 0.0, 0.0], [-5.8702, 10.167485, 0.0], [0.0, 0.0, 13.9107]], "positions": [[0.294516, 0.173391, 0.004883], [-0.074804, 1.634283, 2.24893], [0.005356, 0.006443, 4.599657], [-0.024105, 1.689169, 6.960233], [0.005356, 0.006443, 9.320809], [-0.074804, 1.634283, 11.671537], [-1.517765, 2.608221, 0.004883], [-1.448097, 4.253164, 2.331242], [-1.466475, 2.550547, 4.631987], [-1.469735, 4.245799, 6.960233], [-1.466475, 2.550547, 9.288479], [-1.448097, 4.253164, 11.589224], [-2.921024, 5.09522, 0.004883], [-2.913803, 6.791841, 2.331242], [-2.957132, 5.074373, 4.635814], [-2.931, 6.776785, 6.960233], [-2.957132, 5.074373, 9.284653], [-2.913803, 6.791841, 11.589224], [-4.3732, 7.553979, 0.004883], [-4.495174, 9.290588, 2.24893], [-4.397501, 7.627234, 4.631987], [-4.422292, 9.307052, 6.960233], [-4.397501, 7.627234, 9.288479], [-4.495174, 9.290588, 11.671537], [2.974823, 0.025552, 0.004883], [2.894037, 1.674224, 2.321534], [2.912323, -0.030978, 4.62475], [2.892313, 1.673229, 6.960233], [2.912323, -0.030978, 9.295716], [2.894037, 1.674224, 11.598932], [1.506637, 2.568523, 0.004883], [1.451146, 4.229088, 2.318197], [1.426431, 2.542662, 4.62475], [1.45953, 4.221645, 6.960233], [1.426431, 2.542662, 9.295716], [1.451146, 4.229088, 11.602269], [0.024064, 5.108279, 0.004883], [0.043651, 6.806877, 2.305166], [-0.002362, 5.109406, 4.643684], [0.01508, 6.790381, 6.960233], [-0.002362, 5.109406, 9.276782], [0.043651, 6.806877, 11.6153], [-1.437171, 7.639213, 0.004883], [-1.485032, 9.314698, 2.318197], [-1.449408, 7.615764, 4.643684], [-1.487286, 9.32568, 6.960233], [-1.449408, 7.615764, 9.276782], [-1.485032, 9.314698, 11.602269], [5.90708, -0.001434, 0.004883], [5.824095, 1.695633, 2.326787], [5.865157, -0.007593, 4.632819], [5.849852, 1.690779, 6.960233], [5.865157, -0.007593, 9.287647], [5.824095, 1.695633, 11.593679], [4.379184, 2.531675, 0.004883], [4.377606, 4.201026, 2.326787], [4.357863, 2.519365, 4.646827], [4.386281, 4.225758, 6.960233], [4.357863, 2.519365, 9.27364], [4.377606, 4.201026, 11.593679], [2.949396, 5.121425, 0.004883], [2.981344, 6.792334, 2.302666], [2.923101, 5.088199, 4.632819], [2.931318, 6.771594, 6.960233], [2.923101, 5.088199, 9.287647], [2.981344, 6.792334, 11.6178], [1.565987, 7.685798, 0.004883], [1.499904, 9.358265, 2.302666], [1.489183, 7.641455, 4.628038], [1.456929, 9.325311, 6.960233], [1.489183, 7.641455, 9.292429], [1.499904, 9.358265, 11.6178], [9.005122, 0.099083, 0.004883], [8.772477, 1.730606, 2.336875], [8.804907, 0.009722, 4.644493], [8.789509, 1.707037, 6.960233], [8.804907, 0.009722, 9.275973], [8.772477, 1.730606, 11.583591], [7.328447, 2.506494, 0.004883], [7.334355, 4.237844, 2.302039], [7.305229, 2.543884, 4.644825], [7.33047, 4.2356, 6.960233], [7.305229, 2.543884, 9.275642], [7.334355, 4.237844, 11.618427], [5.832009, 5.098402, 0.004883], [5.882085, 6.736912, 2.336875], [5.85278, 5.059599, 4.644825], [5.870189, 6.763447, 6.960233], [5.85278, 5.059599, 9.275642], [5.882085, 6.736912, 11.583591], [4.585467, 7.754151, 0.004883], [4.416598, 9.331599, 2.353282], [4.40797, 7.62544, 4.644493], [4.39157, 9.317149, 6.960233], [4.40797, 7.62544, 9.275973], [4.416598, 9.331599, 11.567184]]}, "relaxed_by_dft_angstrom": {"symbols": ["Rh", "Ti", "Ti", "Ti", "Ti", "Ti", "Ti", "Ti", "Ti", "Ti", "Ti", "Ti", "Ti", "Ti", "Ti", "Ti", "Ti", "Ti", "Ti", "Ti", "Ti", "Ti", "Ti", "Ti", "Ti", "Ti", "Ti", "Ti", "Ti", "Ti", "Ti", "Ti", "Ti", "Ti", "Ti", "Ti", "Ti", "Ti", "Ti", "Ti", "Ti", "Ti", "Ti", "Ti", "Ti", "Ti", "Ti", "Ti", "Ti", "Ti", "Ti", "Ti", "Ti", "Ti", "Ti", "Ti", "Ti", "Ti", "Ti", "Ti", "Ti", "Ti", "Ti", "Ti", "Ti", "Ti", "Ti", "Ti", "Ti", "Ti", "Ti", "Ti", "Ti", "Ti", "Ti", "Ti", "Ti", "Ti", "Ti", "Ti", "Ti", "Ti", "Ti", "Ti", "Ti", "Ti", "Ti", "Ti", "Ti", "Ti", "Ti", "Ti", "Ti", "Ti", "Ti", "Ti"], "cell": [[11.7404, 0.0, 0.0], [-5.8702, 10.167485, 0.0], [0.0, 0.0, 13.9107]], "positions": [[0.397873, 0.233063, 0.004883], [-0.049534, 1.68632, 2.315081], [-0.000993, 0.002778, 4.581281], [-0.000139, 1.69302, 6.960233], [-0.000993, 0.002778, 9.339185], [-0.049534, 1.68632, 11.605385], [-1.537732, 2.53719, 0.004883], [-1.472079, 4.247119, 2.325256], [-1.466519, 2.552388, 4.649336], [-1.471081, 4.248265, 6.960233], [-1.466519, 2.552388, 9.27113], [-1.472079, 4.247119, 11.59521], [-2.946902, 5.08028, 0.004883], [-2.931029, 6.774095, 2.325256], [-2.955142, 5.075523, 4.634933], [-2.929537, 6.774386, 6.960233], [-2.955142, 5.075523, 9.285533], [-2.931029, 6.774095, 11.59521], [-4.444697, 7.572202, 0.004883], [-4.437473, 9.286454, 2.315081], [-4.395929, 7.626276, 4.649336], [-4.406974, 9.325882, 6.960233], [-4.395929, 7.626276, 9.27113], [-4.437473, 9.286454, 11.605385], [2.970207, 0.019946, 0.004883], [2.914824, 1.686226, 2.329245], [2.92648, -0.013097, 4.630761], [2.916565, 1.687231, 6.960233], [2.92648, -0.013097, 9.289705], [2.914824, 1.686226, 11.591221], [1.499475, 2.567329, 0.004883], [1.456535, 4.248956, 2.321023], [1.448995, 2.545982, 4.630761], [1.464134, 4.235965, 6.960233], [1.448995, 2.545982, 9.289705], [1.456535, 4.248956, 11.599443], [-0.014859, 5.06272, 0.004883], [0.011711, 6.788436, 2.296602], [-0.007231, 5.101105, 4.63938], [0.012416, 6.788843, 6.960233], [-0.007231, 5.101105, 9.281087], [0.011711, 6.788436, 11.623864], [-1.496088, 7.628284, 0.004883], [-1.465131, 9.309431, 2.321023], [-1.459032, 7.615697, 4.63938], [-1.472582, 9.322507, 6.960233], [-1.459032, 7.615697, 9.281087], [-1.465131, 9.309431, 11.599443], [5.875137, -0.014253, 0.004883], [5.840132, 1.692386, 2.320063], [5.879421, -0.000703, 4.632792], [5.85652, 1.691492, 6.960233], [5.879421, -0.000703, 9.287674], [5.840132, 1.692386, 11.600403], [4.381479, 2.533, 0.004883], [4.382813, 4.216537, 2.320063], [4.382955, 2.533852, 4.643511], [4.390232, 4.231177, 6.960233], [4.382955, 2.533852, 9.276955], [4.382813, 4.216537, 11.600403], [2.922323, 5.100171, 0.004883], [2.960632, 6.800025, 2.30707], [2.9362, 5.097107, 4.632792], [2.938743, 6.787801, 6.960233], [2.9362, 5.097107, 9.287674], [2.960632, 6.800025, 11.613396], [1.509893, 7.653412, 0.004883], [1.496207, 9.336482, 2.30707], [1.464109, 7.626979, 4.629506], [1.474677, 9.323638, 6.960233], [1.464109, 7.626979, 9.29096], [1.496207, 9.336482, 11.613396], [8.876462, 0.073393, 0.004883], [8.769656, 1.726613, 2.355606], [8.827601, -0.007467, 4.630417], [8.796248, 1.693288, 6.960233], [8.827601, -0.007467, 9.290049], [8.769656, 1.726613, 11.56486], [7.316571, 2.520908, 0.004883], [7.317442, 4.228079, 2.314273], [7.316727, 2.54127, 4.648702], [7.334443, 4.237894, 6.960233], [7.316727, 2.54127, 9.271764], [7.317442, 4.228079, 11.606194], [5.838553, 5.080909, 0.004883], [5.877216, 6.736466, 2.355606], [5.856265, 5.070864, 4.648702], [5.861652, 6.776158, 6.960233], [5.856265, 5.070864, 9.271764], [5.877216, 6.736466, 11.56486], [4.498889, 7.655572, 0.004883], [4.465128, 9.359618, 2.264535], [4.404432, 7.653688, 4.630417], [4.415131, 9.330752, 6.960233], [4.404432, 7.653688, 9.290049], [4.465128, 9.359618, 11.655932]]}}, {"cell": "clean Σ13(31-40) tilt boundary", "k_mesh": [4, 3, 2], "energy_eV": -280478.9120762817, "stress_GPa": [[-3.136, -0.0759, -0.1435], [-0.0759, -0.3206, -0.0244], [-0.1435, -0.0244, -0.8672]], "total_site_moment_bohr_magnetons": 0.0, "start_made_by": "relaxation in the learned potential PET-MAD", "start_angstrom": {"symbols": ["Ti", "Ti", "Ti", "Ti", "Ti", "Ti", "Ti", "Ti", "Ti", "Ti", "Ti", "Ti", "Ti", "Ti", "Ti", "Ti", "Ti", "Ti", "Ti", "Ti", "Ti", "Ti", "Ti", "Ti", "Ti", "Ti", "Ti", "Ti", "Ti", "Ti", "Ti", "Ti", "Ti", "Ti", "Ti", "Ti", "Ti", "Ti", "Ti", "Ti", "Ti", "Ti", "Ti", "Ti", "Ti", "Ti", "Ti", "Ti", "Ti", "Ti", "Ti", "Ti", "Ti", "Ti", "Ti", "Ti", "Ti", "Ti", "Ti", "Ti", "Ti", "Ti", "Ti", "Ti", "Ti", "Ti", "Ti", "Ti", "Ti", "Ti", "Ti", "Ti", "Ti", "Ti", "Ti", "Ti", "Ti", "Ti", "Ti", "Ti", "Ti", "Ti", "Ti", "Ti", "Ti", "Ti", "Ti", "Ti", "Ti", "Ti", "Ti", "Ti", "Ti", "Ti", "Ti", "Ti", "Ti", "Ti", "Ti", "Ti", "Ti", "Ti", "Ti", "Ti", "Ti", "Ti", "Ti", "Ti", "Ti", "Ti", "Ti", "Ti"], "cell": [[9.2738, 0.0, 0.0], [0.0, 10.582654, 0.0], [2.086605, -4.938572, 19.524311]], "positions": [[8.28454, 0.054344, 15.128377], [10.50137, 6.194177, 14.885966], [7.538523, 2.852863, 15.818952], [10.363365, -1.494287, 15.483573], [8.005874, 5.680644, 16.382661], [10.213457, 1.228113, 16.4364], [7.984972, -2.030272, 17.153544], [10.044853, 4.093215, 16.814181], [7.900077, 0.761094, 18.014877], [10.309619, -3.689929, 17.655989], [7.80404, 3.67524, 18.53224], [10.24223, -0.876169, 18.376243], [7.956606, -4.107916, 19.294708], [10.191912, 2.090138, 19.084585], [1.199149, 3.616692, 0.462917], [3.434455, 9.814746, 0.252795], [1.148831, 6.582999, 1.17126], [3.587021, 2.03159, 1.015263], [1.081442, 9.396759, 1.891513], [3.490984, 4.945736, 1.532626], [1.346208, 1.613615, 2.733321], [3.40609, 7.737102, 2.393959], [1.177604, 4.478717, 3.111103], [3.385187, 0.026186, 3.164842], [1.027696, 7.201117, 4.06393], [3.852539, 2.853967, 3.72855], [0.889691, -0.487348, 4.661536], [3.106521, 5.652486, 4.419126], [9.22433, 2.667513, 14.161333], [3.19349, -2.632634, 14.402546], [8.777668, 5.357126, 13.477312], [1.925109, 0.89383, 13.749151], [9.54044, -2.452385, 12.815077], [2.073404, 3.833525, 13.125368], [9.078475, 0.382243, 12.218897], [2.203842, 6.518549, 12.106542], [9.113709, 3.333952, 11.418415], [2.378839, -1.214925, 11.834881], [9.151986, 6.068601, 10.530876], [2.144233, 1.670867, 11.042547], [9.231581, -1.655996, 10.125378], [2.240914, 4.457767, 10.149531], [9.150147, 1.249063, 9.397972], [2.15948, 7.362826, 9.422124], [9.246828, 4.035963, 8.504955], [2.239075, -0.361771, 9.016626], [9.012222, 6.921755, 7.712621], [2.277352, 2.372878, 8.129088], [9.187219, -0.811719, 7.44096], [2.312587, 5.324586, 7.328606], [9.317657, 1.873305, 6.422135], [1.850622, 8.159215, 6.732426], [9.465952, 4.813, 5.798351], [2.613393, 0.349703, 6.07019], [8.197571, 8.339464, 5.144956], [2.166732, 3.039317, 5.38617], [3.64764, 0.054344, 15.128377], [5.86447, 6.194177, 14.885966], [2.901623, 2.852863, 15.818952], [5.726465, -1.494287, 15.483573], [3.368974, 5.680644, 16.382661], [5.576557, 1.228113, 16.4364], [3.348072, -2.030272, 17.153544], [5.407953, 4.093215, 16.814181], [3.263177, 0.761094, 18.014877], [5.672719, -3.689929, 17.655989], [3.16714, 3.67524, 18.53224], [5.60533, -0.876169, 18.376243], [3.319706, -4.107916, 19.294708], [5.555012, 2.090138, 19.084585], [5.836049, 3.616692, 0.462917], [8.071355, 9.814746, 0.252795], [5.785731, 6.582999, 1.17126], [8.223921, 2.03159, 1.015263], [5.718342, 9.396759, 1.891513], [8.127884, 4.945736, 1.532626], [5.983108, 1.613615, 2.733321], [8.04299, 7.737102, 2.393959], [5.814504, 4.478717, 3.111103], [8.022087, 0.026186, 3.164842], [5.664596, 7.201117, 4.06393], [8.489439, 2.853967, 3.72855], [5.526591, -0.487348, 4.661536], [7.743421, 5.652486, 4.419126], [4.58743, 2.667513, 14.161333], [7.83039, -2.632634, 14.402546], [4.140768, 5.357126, 13.477312], [6.562009, 0.89383, 13.749151], [4.90354, -2.452385, 12.815077], [6.710304, 3.833525, 13.125368], [4.441575, 0.382243, 12.218897], [6.840742, 6.518549, 12.106542], [4.476809, 3.333952, 11.418415], [7.015739, -1.214925, 11.834881], [4.515086, 6.068601, 10.530876], [6.781133, 1.670867, 11.042547], [4.594681, -1.655996, 10.125378], [6.877814, 4.457767, 10.149531], [4.513247, 1.249063, 9.397972], [6.79638, 7.362826, 9.422124], [4.609928, 4.035963, 8.504955], [6.875975, -0.361771, 9.016626], [4.375322, 6.921755, 7.712621], [6.914252, 2.372878, 8.129088], [4.550319, -0.811719, 7.44096], [6.949487, 5.324586, 7.328606], [4.680757, 1.873305, 6.422135], [6.487522, 8.159215, 6.732426], [4.829052, 4.813, 5.798351], [7.250293, 0.349703, 6.07019], [3.560671, 8.339464, 5.144956], [6.803632, 3.039317, 5.38617]]}, "relaxed_by_dft_angstrom": {"symbols": ["Ti", "Ti", "Ti", "Ti", "Ti", "Ti", "Ti", "Ti", "Ti", "Ti", "Ti", "Ti", "Ti", "Ti", "Ti", "Ti", "Ti", "Ti", "Ti", "Ti", "Ti", "Ti", "Ti", "Ti", "Ti", "Ti", "Ti", "Ti", "Ti", "Ti", "Ti", "Ti", "Ti", "Ti", "Ti", "Ti", "Ti", "Ti", "Ti", "Ti", "Ti", "Ti", "Ti", "Ti", "Ti", "Ti", "Ti", "Ti", "Ti", "Ti", "Ti", "Ti", "Ti", "Ti", "Ti", "Ti", "Ti", "Ti", "Ti", "Ti", "Ti", "Ti", "Ti", "Ti", "Ti", "Ti", "Ti", "Ti", "Ti", "Ti", "Ti", "Ti", "Ti", "Ti", "Ti", "Ti", "Ti", "Ti", "Ti", "Ti", "Ti", "Ti", "Ti", "Ti", "Ti", "Ti", "Ti", "Ti", "Ti", "Ti", "Ti", "Ti", "Ti", "Ti", "Ti", "Ti", "Ti", "Ti", "Ti", "Ti", "Ti", "Ti", "Ti", "Ti", "Ti", "Ti", "Ti", "Ti", "Ti", "Ti", "Ti", "Ti"], "cell": [[9.2738, 0.0, 0.0], [0.0, 10.582654, 0.0], [2.086605, -4.938572, 19.524311]], "positions": [[8.266245, -0.003844, 15.125327], [10.488684, 6.119645, 14.911225], [7.601742, 2.863128, 15.837667], [10.343627, -1.551484, 15.533203], [7.991599, 5.681297, 16.443662], [10.244124, 1.194685, 16.413109], [7.950306, -2.040427, 17.19225], [10.093816, 4.073308, 16.882448], [7.910004, 0.767075, 17.980974], [10.285554, -3.683872, 17.661337], [7.833141, 3.657098, 18.557568], [10.222191, -0.878294, 18.394464], [7.947344, -4.088056, 19.29952], [10.214422, 2.043683, 19.083473], [1.176639, 3.663147, 0.464029], [3.443718, 9.794886, 0.247982], [1.16887, 6.585124, 1.153038], [3.55792, 2.049732, 0.989935], [1.105507, 9.390702, 1.886165], [3.481057, 4.939755, 1.566528], [1.297245, 1.633522, 2.665054], [3.440755, 7.747257, 2.355253], [1.146937, 4.512145, 3.134393], [3.399462, 0.025533, 3.103841], [1.047434, 7.258314, 4.0143], [3.789319, 2.843702, 3.709835], [0.902377, -0.412815, 4.636277], [3.124816, 5.710673, 4.422176], [9.23041, 2.62554, 14.116963], [3.206888, -2.692462, 14.452464], [8.82481, 5.311663, 13.444288], [1.936064, 0.812288, 13.72427], [9.512648, -2.419723, 12.813399], [2.11737, 3.764682, 13.100728], [9.10428, 0.410212, 12.159538], [2.169004, 6.491472, 12.125931], [9.143169, 3.333716, 11.389454], [2.366476, -1.235673, 11.780823], [9.128286, 6.096689, 10.534258], [2.159727, 1.670412, 11.020416], [9.245279, -1.649528, 10.119512], [2.241889, 4.450624, 10.15898], [9.149172, 1.256206, 9.388523], [2.145783, 7.356358, 9.427991], [9.231334, 4.036418, 8.527087], [2.262776, -0.389859, 9.013244], [9.024585, 6.942502, 7.76668], [2.247892, 2.373114, 8.158049], [9.222057, -0.784643, 7.421572], [2.286781, 5.296618, 7.387965], [9.273691, 1.942148, 6.446775], [1.878413, 8.126553, 6.734103], [9.454997, 4.894541, 5.823233], [2.566251, 0.395167, 6.103214], [8.184173, 8.399292, 5.095038], [2.160651, 3.08129, 5.43054], [3.629345, -0.003844, 15.125327], [5.851784, 6.119645, 14.911225], [2.964842, 2.863128, 15.837667], [5.706727, -1.551484, 15.533203], [3.354699, 5.681297, 16.443662], [5.607224, 1.194685, 16.413109], [3.313406, -2.040427, 17.19225], [5.456916, 4.073308, 16.882448], [3.273104, 0.767075, 17.980974], [5.648654, -3.683872, 17.661337], [3.196241, 3.657098, 18.557568], [5.585291, -0.878294, 18.394464], [3.310444, -4.088056, 19.29952], [5.577522, 2.043683, 19.083473], [5.813539, 3.663147, 0.464029], [8.080618, 9.794886, 0.247982], [5.80577, 6.585124, 1.153038], [8.19482, 2.049732, 0.989935], [5.742407, 9.390702, 1.886165], [8.117957, 4.939755, 1.566528], [5.934145, 1.633522, 2.665054], [8.077655, 7.747257, 2.355253], [5.783837, 4.512145, 3.134393], [8.036362, 0.025533, 3.103841], [5.684334, 7.258314, 4.0143], [8.426219, 2.843702, 3.709835], [5.539277, -0.412815, 4.636277], [7.761716, 5.710673, 4.422176], [4.59351, 2.62554, 14.116963], [7.843788, -2.692462, 14.452464], [4.18791, 5.311663, 13.444288], [6.572964, 0.812288, 13.72427], [4.875748, -2.419723, 12.813399], [6.75427, 3.764682, 13.100728], [4.46738, 0.410212, 12.159538], [6.805904, 6.491472, 12.125931], [4.506269, 3.333716, 11.389454], [7.003376, -1.235673, 11.780823], [4.491386, 6.096689, 10.534258], [6.796627, 1.670412, 11.020416], [4.608379, -1.649528, 10.119512], [6.878789, 4.450624, 10.15898], [4.512272, 1.256206, 9.388523], [6.782683, 7.356358, 9.427991], [4.594434, 4.036418, 8.527087], [6.899676, -0.389859, 9.013244], [4.387685, 6.942502, 7.76668], [6.884792, 2.373114, 8.158049], [4.585157, -0.784643, 7.421572], [6.923681, 5.296618, 7.387965], [4.636791, 1.942148, 6.446775], [6.515313, 8.126553, 6.734103], [4.818097, 4.894541, 5.823233], [7.203151, 0.395167, 6.103214], [3.547273, 8.399292, 5.095038], [6.797551, 3.08129, 5.43054]]}}, {"cell": "Σ13(31-40) tilt boundary with one Rh", "site": "in place of one Ti, 0.5 Å from site 5, 11 neighbours at 2.34–3.27 Å and the next at 3.51", "energy_from_the_grain_eV": -0.77, "k_mesh": [4, 3, 2], "energy_eV": -284391.5380357341, "stress_GPa": [[-3.0614, -0.208, -0.1058], [-0.208, -0.031, -0.0111], [-0.1058, -0.0111, -0.5889]], "total_site_moment_bohr_magnetons": 0.0, "start_made_by": "relaxation in the learned potential PET-MAD", "start_angstrom": {"symbols": ["Ti", "Ti", "Ti", "Ti", "Ti", "Ti", "Ti", "Ti", "Ti", "Ti", "Ti", "Ti", "Ti", "Ti", "Ti", "Ti", "Ti", "Ti", "Ti", "Ti", "Ti", "Ti", "Ti", "Ti", "Ti", "Ti", "Ti", "Ti", "Ti", "Ti", "Ti", "Ti", "Ti", "Ti", "Ti", "Ti", "Ti", "Ti", "Ti", "Ti", "Ti", "Ti", "Ti", "Ti", "Ti", "Ti", "Ti", "Ti", "Ti", "Ti", "Ti", "Ti", "Ti", "Ti", "Ti", "Ti", "Ti", "Ti", "Ti", "Ti", "Ti", "Ti", "Ti", "Ti", "Ti", "Ti", "Ti", "Ti", "Ti", "Ti", "Ti", "Ti", "Ti", "Ti", "Ti", "Ti", "Ti", "Ti", "Ti", "Ti", "Ti", "Ti", "Ti", "Ti", "Ti", "Ti", "Ti", "Rh", "Ti", "Ti", "Ti", "Ti", "Ti", "Ti", "Ti", "Ti", "Ti", "Ti", "Ti", "Ti", "Ti", "Ti", "Ti", "Ti", "Ti", "Ti", "Ti", "Ti", "Ti", "Ti", "Ti", "Ti"], "cell": [[9.2738, 0.0, 0.0], [0.0, 10.582654, 0.0], [2.086605, -4.938572, 19.524311]], "positions": [[8.18041, 0.053482, 15.035253], [10.496743, 6.098511, 14.913273], [7.67004, 2.874601, 15.903074], [10.309903, -1.554209, 15.53355], [8.010901, 5.685387, 16.461459], [10.242235, 1.185811, 16.395693], [7.948408, -2.017571, 17.194408], [10.130758, 4.072473, 16.896278], [7.902038, 0.761837, 17.936363], [10.286644, -3.689001, 17.65826], [7.839308, 3.678263, 18.571502], [10.216479, -0.876085, 18.409281], [7.959645, -4.072953, 19.32287], [10.211535, 2.037893, 19.069106], [1.17684, 3.675104, 0.482642], [3.450565, 9.788606, 0.250293], [1.171854, 6.590583, 1.145502], [3.558737, 2.045293, 1.004367], [1.113573, 9.401464, 1.895498], [3.480954, 4.94317, 1.586535], [1.303453, 1.654535, 2.684079], [3.445464, 7.755896, 2.346241], [1.145718, 4.536082, 3.147832], [3.405948, 0.039075, 3.106965], [1.051838, 7.283599, 4.013693], [3.793746, 2.860571, 3.72018], [0.902066, -0.386512, 4.647791], [3.132151, 5.736539, 4.427103], [9.332977, 2.675949, 14.138439], [3.186654, -2.739547, 14.475391], [8.800063, 5.296234, 13.458819], [1.907661, 0.766958, 13.724717], [9.495396, -2.415033, 12.812315], [2.171714, 3.762122, 13.106609], [9.090216, 0.439779, 12.136446], [2.176502, 6.485292, 12.125817], [9.170127, 3.370181, 11.380136], [2.364684, -1.246274, 11.796408], [9.122351, 6.132356, 10.542459], [2.142845, 1.679785, 11.033916], [9.260995, -1.616728, 10.116613], [2.247193, 4.486501, 10.14503], [9.139257, 1.294025, 9.41096], [2.144024, 7.3821, 9.425651], [9.23113, 4.073265, 8.525406], [2.267673, -0.359122, 9.027371], [9.025493, 6.972766, 7.766388], [2.242345, 2.399417, 8.173471], [9.222978, -0.752954, 7.429692], [2.291016, 5.326415, 7.382493], [9.272982, 1.96768, 6.461313], [1.877063, 8.159259, 6.732813], [9.455553, 4.923607, 5.828183], [2.57081, 0.423192, 6.10866], [8.185088, 8.428591, 5.092711], [2.162213, 3.109673, 5.44414], [3.62152, -0.069269, 15.113178], [5.901755, 6.046534, 14.892451], [3.00653, 2.821307, 15.820721], [5.659583, -1.673737, 15.653824], [3.392525, 5.665275, 16.436908], [5.624148, 1.164413, 16.394578], [3.280336, -2.064645, 17.225326], [5.47504, 4.019665, 16.855816], [3.275595, 0.761057, 17.961646], [5.65344, -3.698943, 17.682815], [3.214777, 3.647724, 18.558271], [5.572349, -0.890024, 18.406327], [3.31134, -4.093729, 19.311768], [5.583407, 2.01975, 19.058375], [5.809831, 3.680777, 0.466937], [8.090084, 9.790421, 0.254095], [5.808594, 6.589143, 1.147465], [8.199585, 2.05957, 0.998052], [5.749582, 9.406914, 1.897207], [8.11878, 4.94802, 1.579012], [5.943224, 1.661803, 2.680985], [8.081721, 7.754175, 2.350307], [5.78644, 4.535618, 3.144362], [8.042816, 0.041476, 3.104403], [5.688579, 7.285969, 4.012601], [8.431927, 2.860515, 3.723494], [5.540596, -0.382868, 4.649044], [7.764194, 5.735472, 4.434482], [4.661873, 2.566775, 14.078911], [7.833208, -2.705971, 14.454483], [4.237688, 5.286882, 13.438466], [6.299076, 0.348638, 13.695915], [4.892444, -2.37712, 12.868828], [6.821221, 3.582756, 13.132739], [4.459294, 0.467876, 12.139725], [6.779377, 6.430011, 12.163614], [4.511123, 3.395023, 11.367753], [6.99371, -1.283178, 11.726635], [4.487264, 6.153052, 10.518315], [6.78771, 1.691794, 11.071955], [4.602597, -1.617063, 10.126356], [6.88495, 4.448644, 10.196031], [4.514163, 1.297007, 9.405076], [6.795528, 7.395617, 9.441575], [4.600184, 4.074732, 8.524179], [6.904307, -0.363852, 9.040105], [4.386327, 6.982155, 7.765618], [6.880566, 2.397273, 8.186844], [4.593074, -0.74975, 7.429982], [6.924725, 5.326863, 7.408787], [4.636001, 1.973054, 6.461485], [6.517834, 8.157001, 6.736618], [4.826781, 4.929439, 5.826963], [7.204604, 0.423558, 6.111996], [3.5488, 8.428229, 5.091253], [6.800762, 3.114764, 5.451142]]}, "relaxed_by_dft_angstrom": {"symbols": ["Ti", "Ti", "Ti", "Ti", "Ti", "Ti", "Ti", "Ti", "Ti", "Ti", "Ti", "Ti", "Ti", "Ti", "Ti", "Ti", "Ti", "Ti", "Ti", "Ti", "Ti", "Ti", "Ti", "Ti", "Ti", "Ti", "Ti", "Ti", "Ti", "Ti", "Ti", "Ti", "Ti", "Ti", "Ti", "Ti", "Ti", "Ti", "Ti", "Ti", "Ti", "Ti", "Ti", "Ti", "Ti", "Ti", "Ti", "Ti", "Ti", "Ti", "Ti", "Ti", "Ti", "Ti", "Ti", "Ti", "Ti", "Ti", "Ti", "Ti", "Ti", "Ti", "Ti", "Ti", "Ti", "Ti", "Ti", "Ti", "Ti", "Ti", "Ti", "Ti", "Ti", "Ti", "Ti", "Ti", "Ti", "Ti", "Ti", "Ti", "Ti", "Ti", "Ti", "Ti", "Ti", "Ti", "Ti", "Rh", "Ti", "Ti", "Ti", "Ti", "Ti", "Ti", "Ti", "Ti", "Ti", "Ti", "Ti", "Ti", "Ti", "Ti", "Ti", "Ti", "Ti", "Ti", "Ti", "Ti", "Ti", "Ti", "Ti", "Ti"], "cell": [[9.2738, 0.0, 0.0], [0.0, 10.582654, 0.0], [2.086605, -4.938572, 19.524311]], "positions": [[8.17708, 0.077212, 15.063313], [10.491255, 6.104619, 14.922148], [7.677779, 2.875569, 15.903953], [10.301624, -1.531113, 15.496335], [8.007505, 5.685674, 16.460021], [10.239894, 1.198238, 16.39128], [7.933558, -2.0154, 17.178532], [10.134558, 4.088385, 16.919623], [7.899286, 0.772751, 17.942216], [10.287673, -3.675224, 17.646811], [7.844068, 3.684827, 18.573968], [10.213963, -0.861167, 18.388643], [7.954623, -4.065056, 19.30683], [10.214889, 2.059385, 19.076938], [1.177205, 3.680843, 0.467102], [3.451353, 9.804237, 0.248194], [1.173843, 6.601601, 1.152476], [3.553476, 2.057262, 0.987264], [1.114509, 9.405361, 1.900647], [3.481913, 4.948125, 1.56475], [1.297156, 1.656558, 2.671065], [3.448598, 7.754355, 2.345963], [1.147311, 4.536844, 3.137215], [3.403128, 0.044283, 3.109886], [1.052204, 7.282246, 4.019194], [3.788929, 2.863669, 3.714318], [0.897054, -0.378992, 4.653365], [3.126231, 5.732474, 4.427551], [9.332597, 2.676706, 14.132457], [3.189414, -2.738271, 14.488061], [8.816188, 5.289022, 13.444328], [1.924865, 0.807815, 13.709351], [9.486182, -2.425812, 12.797389], [2.163999, 3.783552, 13.11386], [9.061664, 0.420873, 12.191957], [2.182813, 6.486782, 12.132944], [9.164395, 3.355335, 11.391569], [2.365013, -1.238388, 11.798934], [9.133921, 6.120791, 10.544436], [2.146925, 1.668815, 11.041157], [9.270155, -1.615068, 10.119909], [2.248789, 4.477099, 10.153271], [9.155016, 1.271771, 9.405753], [2.154214, 7.370699, 9.430289], [9.234987, 4.06586, 8.530316], [2.277674, -0.367116, 9.014423], [9.033601, 6.963852, 7.766537], [2.250288, 2.394035, 8.178626], [9.222428, -0.757085, 7.438006], [2.293364, 5.31466, 7.391148], [9.277822, 1.967276, 6.462085], [1.884514, 8.151802, 6.739723], [9.459153, 4.917481, 5.8268], [2.575871, 0.419418, 6.108783], [8.184535, 8.429761, 5.094014], [2.160335, 3.104219, 5.438357], [3.58854, -0.065206, 15.137598], [5.912052, 6.056931, 14.893327], [3.006198, 2.832864, 15.842321], [5.664789, -1.645457, 15.55916], [3.384548, 5.659958, 16.434114], [5.608975, 1.178751, 16.376205], [3.278624, -2.033399, 17.207416], [5.480633, 4.026052, 16.855006], [3.266146, 0.780272, 17.980385], [5.639916, -3.693546, 17.670604], [3.223307, 3.66731, 18.569131], [5.575451, -0.871014, 18.373516], [3.301393, -4.08135, 19.307694], [5.587553, 2.034457, 19.059358], [5.8075, 3.684324, 0.457758], [8.089194, 9.803801, 0.260985], [5.809146, 6.595263, 1.150105], [8.194501, 2.071879, 0.98982], [5.749199, 9.409712, 1.900981], [8.120599, 4.954122, 1.563121], [5.934657, 1.660501, 2.666209], [8.080702, 7.755025, 2.35502], [5.786183, 4.536714, 3.135841], [8.041626, 0.046346, 3.106977], [5.689732, 7.283905, 4.022266], [8.426639, 2.862314, 3.719661], [5.538456, -0.379441, 4.651681], [7.759117, 5.733533, 4.435579], [4.642582, 2.559734, 14.093977], [7.846583, -2.694051, 14.455463], [4.230258, 5.287374, 13.453542], [6.298862, 0.369738, 13.702535], [4.864585, -2.44181, 12.831587], [6.81678, 3.537046, 13.178322], [4.4638, 0.417468, 12.16675], [6.78975, 6.411266, 12.164684], [4.501589, 3.380609, 11.391059], [6.996001, -1.307766, 11.7566], [4.497955, 6.129938, 10.523332], [6.780139, 1.679911, 11.059325], [4.600399, -1.635477, 10.11426], [6.891076, 4.448567, 10.197628], [4.520957, 1.280913, 9.3897], [6.80565, 7.375619, 9.449621], [4.607108, 4.063772, 8.530222], [6.903607, -0.379218, 9.052737], [4.39234, 6.972809, 7.762458], [6.891588, 2.384972, 8.18515], [4.597721, -0.75239, 7.426884], [6.92667, 5.316692, 7.415848], [4.638451, 1.977738, 6.460599], [6.528365, 8.150213, 6.749418], [4.832298, 4.923264, 5.82555], [7.204431, 0.421762, 6.124282], [3.546879, 8.42706, 5.088252], [6.805255, 3.110703, 5.451552]]}}, {"cell": "Σ13(31-40) tilt boundary with one Rh", "site": "in place of one Ti, 0.2 Å from site 2, 3 neighbours at 2.30–2.53 Å and the next at 2.80", "energy_from_the_grain_eV": -0.684, "k_mesh": [4, 3, 2], "energy_eV": -284391.45424083754, "stress_GPa": [[-2.9637, -0.1157, -0.0828], [-0.1157, 0.0074, -0.0224], [-0.0828, -0.0224, -0.7079]], "total_site_moment_bohr_magnetons": 0.0, "start_made_by": "relaxation in the learned potential PET-MAD", "start_angstrom": {"symbols": ["Ti", "Ti", "Ti", "Ti", "Ti", "Ti", "Ti", "Ti", "Ti", "Ti", "Ti", "Ti", "Ti", "Ti", "Ti", "Ti", "Ti", "Ti", "Ti", "Ti", "Ti", "Ti", "Ti", "Ti", "Ti", "Ti", "Ti", "Rh", "Ti", "Ti", "Ti", "Ti", "Ti", "Ti", "Ti", "Ti", "Ti", "Ti", "Ti", "Ti", "Ti", "Ti", "Ti", "Ti", "Ti", "Ti", "Ti", "Ti", "Ti", "Ti", "Ti", "Ti", "Ti", "Ti", "Ti", "Ti", "Ti", "Ti", "Ti", "Ti", "Ti", "Ti", "Ti", "Ti", "Ti", "Ti", "Ti", "Ti", "Ti", "Ti", "Ti", "Ti", "Ti", "Ti", "Ti", "Ti", "Ti", "Ti", "Ti", "Ti", "Ti", "Ti", "Ti", "Ti", "Ti", "Ti", "Ti", "Ti", "Ti", "Ti", "Ti", "Ti", "Ti", "Ti", "Ti", "Ti", "Ti", "Ti", "Ti", "Ti", "Ti", "Ti", "Ti", "Ti", "Ti", "Ti", "Ti", "Ti", "Ti", "Ti", "Ti", "Ti"], "cell": [[9.2738, 0.0, 0.0], [0.0, 10.582654, 0.0], [2.086605, -4.938572, 19.524311]], "positions": [[8.279316, 0.005679, 15.117066], [10.494784, 6.122905, 14.917106], [7.61013, 2.880954, 15.835222], [10.348913, -1.545757, 15.555144], [7.994667, 5.705522, 16.460291], [10.24921, 1.200736, 16.407295], [7.954084, -2.019506, 17.21331], [10.093575, 4.085146, 16.88643], [7.913079, 0.785511, 17.959805], [10.291946, -3.665979, 17.676472], [7.83158, 3.682436, 18.559074], [10.230642, -0.856234, 18.423911], [7.953695, -4.057899, 19.315356], [10.215347, 2.061686, 19.066868], [1.19765, 3.700644, 0.497645], [3.451193, 9.815097, 0.256252], [1.158323, 6.591982, 1.126469], [3.566376, 2.080665, 1.028018], [1.113373, 9.3826, 1.898438], [3.498655, 5.011835, 1.653656], [1.302974, 1.638698, 2.698169], [3.459751, 7.757841, 2.31325], [1.213922, 4.508768, 3.169048], [3.408424, 0.026359, 3.108906], [1.055038, 7.224542, 3.942647], [3.782403, 2.801571, 3.725316], [0.912271, -0.447869, 4.641969], [2.962506, 5.794647, 4.561681], [9.233854, 2.62827, 14.109552], [3.210106, -2.688803, 14.466526], [8.823197, 5.315649, 13.456006], [1.93957, 0.810161, 13.725902], [9.516991, -2.417949, 12.826533], [2.119749, 3.762797, 13.094342], [9.106175, 0.409917, 12.162351], [2.17168, 6.489338, 12.132961], [9.142338, 3.333581, 11.381774], [2.370127, -1.24078, 11.786198], [9.130319, 6.0902, 10.53873], [2.160138, 1.658066, 11.020895], [9.247482, -1.653907, 10.13359], [2.242575, 4.440454, 10.145354], [9.150665, 1.238973, 9.384912], [2.138936, 7.359048, 9.425925], [9.221349, 4.026122, 8.52457], [2.270389, -0.408588, 9.017145], [9.02405, 6.928249, 7.777289], [2.234028, 2.358899, 8.159435], [9.243398, -0.813966, 7.428211], [2.284082, 5.249384, 7.441585], [9.27001, 1.920602, 6.44397], [1.8844, 8.074421, 6.691886], [9.458474, 4.902573, 5.829659], [2.577052, 0.363877, 6.11222], [8.194664, 8.381181, 5.099408], [2.156289, 3.00981, 5.43708], [3.642145, 0.005108, 15.119065], [5.855376, 6.126752, 14.91892], [2.969921, 2.881037, 15.834569], [5.712148, -1.540463, 15.558257], [3.359015, 5.70198, 16.466351], [5.611524, 1.203805, 16.41776], [3.319049, -2.022322, 17.216965], [5.458186, 4.08255, 16.886658], [3.275243, 0.785841, 17.960993], [5.653584, -3.663049, 17.680755], [3.201123, 3.674841, 18.560523], [5.591615, -0.848026, 18.439461], [3.320156, -4.060825, 19.324606], [5.583031, 2.042648, 19.095781], [5.818314, 3.702668, 0.485432], [8.091094, 9.816285, 0.253763], [5.828199, 6.599019, 1.134725], [8.201685, 2.077503, 1.011941], [5.751441, 9.400208, 1.881489], [8.140258, 4.953717, 1.599676], [5.933942, 1.636384, 2.68502], [8.079087, 7.779234, 2.349836], [5.809224, 4.51073, 3.130098], [8.042364, 0.031893, 3.114506], [5.690173, 7.2833, 3.953593], [8.432962, 2.856951, 3.731445], [5.531944, -0.417804, 4.645936], [7.750651, 5.719657, 4.42523], [4.598146, 2.627716, 14.114044], [7.843488, -2.684966, 14.462385], [4.185997, 5.314711, 13.459232], [6.573112, 0.814133, 13.726628], [4.881931, -2.415607, 12.829219], [6.755835, 3.766114, 13.093524], [4.470993, 0.411103, 12.154142], [6.811364, 6.493816, 12.128066], [4.508537, 3.328517, 11.384661], [7.003723, -1.234458, 11.783485], [4.485634, 6.094329, 10.543522], [6.800099, 1.666724, 11.01536], [4.612938, -1.663656, 10.126705], [6.871023, 4.455185, 10.149774], [4.51338, 1.251682, 9.381066], [6.783886, 7.352115, 9.425397], [4.592851, 4.026256, 8.502173], [6.906255, -0.404781, 9.010299], [4.399943, 6.929042, 7.823298], [6.879999, 2.364632, 8.155803], [4.593606, -0.798563, 7.417551], [6.919456, 5.29507, 7.37223], [4.622089, 1.968397, 6.445897], [6.484606, 8.106783, 6.69896], [4.756176, 4.938969, 5.759554], [7.195915, 0.385172, 6.112303], [3.547484, 8.38975, 5.080828], [6.790653, 3.086537, 5.428951]]}, "relaxed_by_dft_angstrom": {"symbols": ["Ti", "Ti", "Ti", "Ti", "Ti", "Ti", "Ti", "Ti", "Ti", "Ti", "Ti", "Ti", "Ti", "Ti", "Ti", "Ti", "Ti", "Ti", "Ti", "Ti", "Ti", "Ti", "Ti", "Ti", "Ti", "Ti", "Ti", "Rh", "Ti", "Ti", "Ti", "Ti", "Ti", "Ti", "Ti", "Ti", "Ti", "Ti", "Ti", "Ti", "Ti", "Ti", "Ti", "Ti", "Ti", "Ti", "Ti", "Ti", "Ti", "Ti", "Ti", "Ti", "Ti", "Ti", "Ti", "Ti", "Ti", "Ti", "Ti", "Ti", "Ti", "Ti", "Ti", "Ti", "Ti", "Ti", "Ti", "Ti", "Ti", "Ti", "Ti", "Ti", "Ti", "Ti", "Ti", "Ti", "Ti", "Ti", "Ti", "Ti", "Ti", "Ti", "Ti", "Ti", "Ti", "Ti", "Ti", "Ti", "Ti", "Ti", "Ti", "Ti", "Ti", "Ti", "Ti", "Ti", "Ti", "Ti", "Ti", "Ti", "Ti", "Ti", "Ti", "Ti", "Ti", "Ti", "Ti", "Ti", "Ti", "Ti", "Ti", "Ti"], "cell": [[9.2738, 0.0, 0.0], [0.0, 10.582654, 0.0], [2.086605, -4.938572, 19.524311]], "positions": [[8.277275, 0.002376, 15.118419], [10.500742, 6.120475, 14.915661], [7.613097, 2.876121, 15.835266], [10.351381, -1.545751, 15.545495], [7.995422, 5.698157, 16.460792], [10.250045, 1.198663, 16.413518], [7.957638, -2.020969, 17.209649], [10.103195, 4.085411, 16.887931], [7.919931, 0.773786, 17.980624], [10.295493, -3.670864, 17.670446], [7.84118, 3.669064, 18.553029], [10.239162, -0.865669, 18.411788], [7.95941, -4.071933, 19.315815], [10.227728, 2.065036, 19.070496], [1.20519, 3.682464, 0.490349], [3.461155, 9.801253, 0.259016], [1.149436, 6.57253, 1.147701], [3.57249, 2.06039, 1.032526], [1.135303, 9.383458, 1.892444], [3.50847, 4.986569, 1.662792], [1.316125, 1.628574, 2.697605], [3.458141, 7.707427, 2.353628], [1.152793, 4.509758, 3.152069], [3.422675, 0.00188, 3.128087], [1.027294, 7.210167, 4.04131], [3.800952, 2.788162, 3.740977], [0.921505, -0.460718, 4.630325], [2.946076, 5.706785, 4.467445], [9.235724, 2.627407, 14.110656], [3.212618, -2.689808, 14.466418], [8.825254, 5.314901, 13.457902], [1.938699, 0.819759, 13.725895], [9.507254, -2.412937, 12.822428], [2.120071, 3.770157, 13.085895], [9.105422, 0.424157, 12.157756], [2.162805, 6.497537, 12.134235], [9.137653, 3.346102, 11.374942], [2.365092, -1.229732, 11.793004], [9.122487, 6.098428, 10.546964], [2.156525, 1.677864, 11.010962], [9.243561, -1.637773, 10.130883], [2.238978, 4.46094, 10.142881], [9.149492, 1.256507, 9.379702], [2.127627, 7.361564, 9.434338], [9.214806, 4.055896, 8.517391], [2.260427, -0.38498, 9.013369], [9.015642, 6.938246, 7.768025], [2.23213, 2.389215, 8.131434], [9.226961, -0.79982, 7.425836], [2.277438, 5.32064, 7.372934], [9.278061, 1.920537, 6.433529], [1.914247, 8.122617, 6.753372], [9.413415, 4.879769, 5.837], [2.588326, 0.365497, 6.111643], [8.199811, 8.359974, 5.124527], [2.160683, 3.019574, 5.398978], [3.643256, 0.003333, 15.122134], [5.863285, 6.121676, 14.919447], [2.969506, 2.877821, 15.834886], [5.712999, -1.545743, 15.557974], [3.36543, 5.697113, 16.460868], [5.616849, 1.201631, 16.429504], [3.324821, -2.024157, 17.2115], [5.465776, 4.07538, 16.888707], [3.280128, 0.778226, 17.97425], [5.65721, -3.668249, 17.686866], [3.212931, 3.668829, 18.560498], [5.595569, -0.85634, 18.430456], [3.324298, -4.076511, 19.317703], [5.585113, 2.037742, 19.11039], [5.818426, 3.676449, 0.477372], [8.09544, 9.805098, 0.260478], [5.834406, 6.5998, 1.143541], [8.215292, 2.072017, 1.001044], [5.755696, 9.393699, 1.887934], [8.126426, 4.952978, 1.563576], [5.947972, 1.63492, 2.66834], [8.103434, 7.780206, 2.360277], [5.805789, 4.50165, 3.137439], [8.054032, 0.025111, 3.104639], [5.678014, 7.271914, 3.964426], [8.427207, 2.838774, 3.719444], [5.548561, -0.410349, 4.65108], [7.744244, 5.697709, 4.38914], [4.598526, 2.629799, 14.120288], [7.847745, -2.690371, 14.468161], [4.187939, 5.316632, 13.456243], [6.566952, 0.815928, 13.731723], [4.879458, -2.408678, 12.831177], [6.756138, 3.766491, 13.091668], [4.468642, 0.426485, 12.149826], [6.807964, 6.491872, 12.135199], [4.50717, 3.336341, 11.383497], [7.001805, -1.229729, 11.787412], [4.484253, 6.105684, 10.562325], [6.797896, 1.67373, 11.011779], [4.602447, -1.644106, 10.133806], [6.860354, 4.467203, 10.140148], [4.506702, 1.273207, 9.37484], [6.789154, 7.367599, 9.443803], [4.579686, 4.040006, 8.492524], [6.895035, -0.393598, 9.013983], [4.416199, 6.934229, 7.860688], [6.892759, 2.376403, 8.153818], [4.586928, -0.791525, 7.420985], [6.904442, 5.306531, 7.360643], [4.638074, 1.971168, 6.45302], [6.47581, 8.120051, 6.705425], [4.711501, 4.979174, 5.745788], [7.207319, 0.389686, 6.105666], [3.543405, 8.369401, 5.098709], [6.78156, 3.089327, 5.422075]]}}, {"cell": "Σ13(31-40) tilt boundary with one Rh", "site": "in place of one Ti, 0.4 Å from site 1, 5 neighbours at 2.34–2.77 Å and the next at 2.92", "energy_from_the_grain_eV": -0.683, "k_mesh": [4, 3, 2], "energy_eV": -284391.45079325757, "stress_GPa": [[-2.9899, -0.1194, -0.2343], [-0.1194, -0.0027, 0.0312], [-0.2343, 0.0312, -0.6058]], "total_site_moment_bohr_magnetons": 0.0, "start_made_by": "relaxation in the learned potential PET-MAD", "start_angstrom": {"symbols": ["Ti", "Ti", "Ti", "Ti", "Ti", "Ti", "Ti", "Ti", "Ti", "Ti", "Ti", "Ti", "Ti", "Ti", "Ti", "Ti", "Ti", "Ti", "Ti", "Ti", "Ti", "Ti", "Ti", "Ti", "Ti", "Ti", "Ti", "Ti", "Ti", "Ti", "Ti", "Ti", "Ti", "Ti", "Ti", "Ti", "Ti", "Ti", "Ti", "Ti", "Ti", "Ti", "Ti", "Ti", "Ti", "Ti", "Ti", "Ti", "Ti", "Ti", "Ti", "Ti", "Ti", "Ti", "Ti", "Ti", "Ti", "Ti", "Ti", "Ti", "Ti", "Ti", "Ti", "Ti", "Ti", "Ti", "Ti", "Ti", "Ti", "Ti", "Ti", "Ti", "Ti", "Ti", "Ti", "Ti", "Ti", "Ti", "Ti", "Ti", "Ti", "Ti", "Ti", "Ti", "Ti", "Ti", "Ti", "Ti", "Rh", "Ti", "Ti", "Ti", "Ti", "Ti", "Ti", "Ti", "Ti", "Ti", "Ti", "Ti", "Ti", "Ti", "Ti", "Ti", "Ti", "Ti", "Ti", "Ti", "Ti", "Ti", "Ti", "Ti"], "cell": [[9.2738, 0.0, 0.0], [0.0, 10.582654, 0.0], [2.086605, -4.938572, 19.524311]], "positions": [[8.286565, 0.005117, 15.145432], [10.487064, 6.116829, 14.899438], [7.604939, 2.860412, 15.834992], [10.369507, -1.555827, 15.517635], [8.000759, 5.681786, 16.446367], [10.246569, 1.189663, 16.412058], [7.974206, -2.049025, 17.20266], [10.101793, 4.070389, 16.881011], [7.908792, 0.76477, 17.987686], [10.300507, -3.695913, 17.658437], [7.838885, 3.651304, 18.564046], [10.231456, -0.886617, 18.393422], [7.956665, -4.093793, 19.307746], [10.220933, 2.035334, 19.079701], [1.177265, 3.658568, 0.457772], [3.449709, 9.786676, 0.261689], [1.169626, 6.582098, 1.153088], [3.559203, 2.039351, 1.004595], [1.109362, 9.393418, 1.888442], [3.482862, 4.935923, 1.56922], [1.297378, 1.632034, 2.670266], [3.440221, 7.742137, 2.361354], [1.148297, 4.510453, 3.134399], [3.400115, 0.023358, 3.119227], [1.048274, 7.260918, 4.018121], [3.795012, 2.841829, 3.718711], [0.899943, -0.410566, 4.645075], [3.128539, 5.710137, 4.421735], [9.226037, 2.626774, 14.108422], [3.275892, -2.732311, 14.385847], [8.801332, 5.335459, 13.448991], [1.946797, 0.81104, 13.715661], [9.516899, -2.399083, 12.811557], [2.130772, 3.752202, 13.125742], [9.107731, 0.414813, 12.170878], [2.095194, 6.458181, 12.11469], [9.1467, 3.363117, 11.387441], [2.37519, -1.228376, 11.776272], [9.075061, 6.114474, 10.554659], [2.140846, 1.690379, 11.014249], [9.267879, -1.621428, 10.129697], [2.226466, 4.489872, 10.150035], [9.144509, 1.260469, 9.390327], [2.131354, 7.376395, 9.436563], [9.212008, 4.050147, 8.541559], [2.277609, -0.38532, 9.036556], [9.026634, 6.939148, 7.758992], [2.241238, 2.38917, 8.164658], [9.227525, -0.786838, 7.433334], [2.285322, 5.29731, 7.382672], [9.267995, 1.946444, 6.458154], [1.873548, 8.130181, 6.731991], [9.45633, 4.890829, 5.825322], [2.562452, 0.396324, 6.118781], [8.181781, 8.401383, 5.09903], [2.158379, 3.077305, 5.429298], [3.650545, -0.01969, 15.094028], [5.871413, 6.07567, 14.949072], [2.982708, 2.853217, 15.843403], [5.724525, -1.572129, 15.60994], [3.374099, 5.689961, 16.405089], [5.60574, 1.183463, 16.416423], [3.322172, -2.055759, 17.163938], [5.463754, 4.066093, 16.898839], [3.276409, 0.757077, 17.966875], [5.661808, -3.694749, 17.673749], [3.196072, 3.661603, 18.555582], [5.592088, -0.90229, 18.404561], [3.318839, -4.091075, 19.289721], [5.575961, 2.038626, 19.08717], [5.820071, 3.658186, 0.471442], [8.085227, 9.788337, 0.254746], [5.807454, 6.584441, 1.157988], [8.198193, 2.041188, 0.992858], [5.746554, 9.388853, 1.89757], [8.120189, 4.936478, 1.568657], [5.936045, 1.632451, 2.673293], [8.080527, 7.74399, 2.358393], [5.782872, 4.513582, 3.140329], [8.037192, 0.024746, 3.113976], [5.685227, 7.261905, 4.017955], [8.429491, 2.842974, 3.713629], [5.538162, -0.408971, 4.649097], [7.766141, 5.71237, 4.42283], [4.610841, 2.616479, 14.119304], [7.852161, -2.662244, 14.452888], [4.209534, 5.281492, 13.449024], [6.554846, 0.752669, 13.745856], [5.062048, -2.098531, 12.958594], [6.751516, 3.776203, 13.094449], [4.461719, 0.489651, 12.115495], [6.688644, 6.548931, 12.166603], [4.487053, 3.34727, 11.390083], [6.987443, -1.246912, 11.742137], [4.451951, 6.150299, 10.55125], [6.799469, 1.687908, 11.035605], [4.623375, -1.688339, 10.136276], [6.853085, 4.48322, 10.185273], [4.511339, 1.262626, 9.403344], [6.795134, 7.354562, 9.406201], [4.585922, 4.060248, 8.546497], [6.897537, -0.390172, 9.027023], [4.384042, 6.945868, 7.79289], [6.875425, 2.385414, 8.172388], [4.584113, -0.789258, 7.441198], [6.924333, 5.297832, 7.376283], [4.63209, 1.945718, 6.462172], [6.505225, 8.13082, 6.732098], [4.813384, 4.896146, 5.831971], [7.201278, 0.398953, 6.118213], [3.548108, 8.398174, 5.103902], [6.793415, 3.080093, 5.433331]]}, "relaxed_by_dft_angstrom": {"symbols": ["Ti", "Ti", "Ti", "Ti", "Ti", "Ti", "Ti", "Ti", "Ti", "Ti", "Ti", "Ti", "Ti", "Ti", "Ti", "Ti", "Ti", "Ti", "Ti", "Ti", "Ti", "Ti", "Ti", "Ti", "Ti", "Ti", "Ti", "Ti", "Ti", "Ti", "Ti", "Ti", "Ti", "Ti", "Ti", "Ti", "Ti", "Ti", "Ti", "Ti", "Ti", "Ti", "Ti", "Ti", "Ti", "Ti", "Ti", "Ti", "Ti", "Ti", "Ti", "Ti", "Ti", "Ti", "Ti", "Ti", "Ti", "Ti", "Ti", "Ti", "Ti", "Ti", "Ti", "Ti", "Ti", "Ti", "Ti", "Ti", "Ti", "Ti", "Ti", "Ti", "Ti", "Ti", "Ti", "Ti", "Ti", "Ti", "Ti", "Ti", "Ti", "Ti", "Ti", "Ti", "Ti", "Ti", "Ti", "Ti", "Rh", "Ti", "Ti", "Ti", "Ti", "Ti", "Ti", "Ti", "Ti", "Ti", "Ti", "Ti", "Ti", "Ti", "Ti", "Ti", "Ti", "Ti", "Ti", "Ti", "Ti", "Ti", "Ti", "Ti"], "cell": [[9.2738, 0.0, 0.0], [0.0, 10.582654, 0.0], [2.086605, -4.938572, 19.524311]], "positions": [[8.300546, -0.00404, 15.143395], [10.491516, 6.131523, 14.899112], [7.603677, 2.854795, 15.830605], [10.386455, -1.567963, 15.475386], [8.002346, 5.673862, 16.448454], [10.252386, 1.175449, 16.415036], [7.990891, -2.04653, 17.193859], [10.101184, 4.062114, 16.867691], [7.911843, 0.761167, 17.997563], [10.300771, -3.702583, 17.658108], [7.843989, 3.649251, 18.558121], [10.240625, -0.881779, 18.382606], [7.9561, -4.093419, 19.301047], [10.228224, 2.034915, 19.074515], [1.181982, 3.650966, 0.454805], [3.453865, 9.78425, 0.253564], [1.174378, 6.578631, 1.151048], [3.562017, 2.038926, 0.998292], [1.114381, 9.387152, 1.886249], [3.489918, 4.930148, 1.560828], [1.297326, 1.630138, 2.663408], [3.441699, 7.736093, 2.362348], [1.151264, 4.509778, 3.129239], [3.400946, 0.02062, 3.115871], [1.045298, 7.260694, 4.022215], [3.791097, 2.840094, 3.719601], [0.898687, -0.407197, 4.650425], [3.123597, 5.708862, 4.422955], [9.219119, 2.62114, 14.103895], [3.298389, -2.736753, 14.340125], [8.797372, 5.332665, 13.456127], [1.940777, 0.814639, 13.715853], [9.51593, -2.403181, 12.786763], [2.111358, 3.767613, 13.138412], [9.093393, 0.398731, 12.16978], [2.099869, 6.460056, 12.109604], [9.134442, 3.368946, 11.397203], [2.399883, -1.248293, 11.800657], [9.086347, 6.113569, 10.530063], [2.117905, 1.690401, 11.034437], [9.261494, -1.631168, 10.125515], [2.228328, 4.485164, 10.158187], [9.130298, 1.268365, 9.391365], [2.135928, 7.367676, 9.429223], [9.210834, 4.049837, 8.540946], [2.265653, -0.36923, 9.042805], [9.019859, 6.951694, 7.747242], [2.240005, 2.392508, 8.178978], [9.215656, -0.778089, 7.440357], [2.275479, 5.296754, 7.379849], [9.267121, 1.956286, 6.464488], [1.870063, 8.136622, 6.736737], [9.45023, 4.892545, 5.81864], [2.560642, 0.398498, 6.125299], [8.177002, 8.410005, 5.095427], [2.156366, 3.078242, 5.433194], [3.646396, -0.025221, 15.101551], [5.874115, 6.094839, 14.939848], [2.977189, 2.84622, 15.846961], [5.733077, -1.550113, 15.574591], [3.365737, 5.684603, 16.411261], [5.618915, 1.178512, 16.416444], [3.333849, -2.062882, 17.157086], [5.467141, 4.060775, 16.880393], [3.28815, 0.747964, 17.970845], [5.668007, -3.698958, 17.656639], [3.203987, 3.658563, 18.550347], [5.598391, -0.906848, 18.400211], [3.321646, -4.093118, 19.287543], [5.579042, 2.037932, 19.088835], [5.825819, 3.654336, 0.466211], [8.088272, 9.785584, 0.250102], [5.812892, 6.585005, 1.157326], [8.199834, 2.041069, 0.989354], [5.748307, 9.386442, 1.895909], [8.126147, 4.932025, 1.559712], [5.935591, 1.632759, 2.668626], [8.082538, 7.739832, 2.354914], [5.786367, 4.514355, 3.139257], [8.038743, 0.022714, 3.108494], [5.683051, 7.262578, 4.025758], [8.425738, 2.841973, 3.714386], [5.535216, -0.404799, 4.654404], [7.760996, 5.713299, 4.422457], [4.599217, 2.600064, 14.116773], [7.858829, -2.669249, 14.462266], [4.195009, 5.279485, 13.47159], [6.55343, 0.765083, 13.750884], [5.092686, -2.120448, 12.970893], [6.740494, 3.787645, 13.1038], [4.450346, 0.446883, 12.157348], [6.73741, 6.562717, 12.166172], [4.474497, 3.369905, 11.406732], [6.993808, -1.239426, 11.744477], [4.457684, 6.175457, 10.588843], [6.779173, 1.70589, 11.049617], [4.609346, -1.687276, 10.128343], [6.847337, 4.479325, 10.185844], [4.501664, 1.274204, 9.415577], [6.797792, 7.362828, 9.418458], [4.582081, 4.066538, 8.543182], [6.880702, -0.373122, 9.028919], [4.37951, 6.937888, 7.783051], [6.868293, 2.397358, 8.176332], [4.571105, -0.782642, 7.452112], [6.923178, 5.303196, 7.384775], [4.630524, 1.944144, 6.472927], [6.501687, 8.137881, 6.740504], [4.80634, 4.892415, 5.837365], [7.200417, 0.403963, 6.12112], [3.545955, 8.402617, 5.106628], [6.788014, 3.080569, 5.43569]]}}, {"cell": "Σ13(31-40) tilt boundary with one Rh", "site": "interstitial, 12 neighbours at 2.49–3.32 Å and the next at 3.73", "energy_from_the_grain_eV": -0.449, "k_mesh": [4, 3, 2], "energy_eV": -286895.5196827289, "stress_GPa": [[-3.5811, -0.0188, -0.3715], [-0.0188, -1.2505, -0.078], [-0.3715, -0.078, -2.1163]], "total_site_moment_bohr_magnetons": 0.0, "start_made_by": "relaxation in the learned potential PET-MAD", "start_angstrom": {"symbols": ["Ti", "Ti", "Ti", "Ti", "Ti", "Ti", "Ti", "Ti", "Ti", "Ti", "Ti", "Ti", "Ti", "Ti", "Ti", "Ti", "Ti", "Ti", "Ti", "Ti", "Ti", "Ti", "Ti", "Ti", "Ti", "Ti", "Ti", "Ti", "Ti", "Ti", "Ti", "Ti", "Ti", "Ti", "Ti", "Ti", "Ti", "Ti", "Ti", "Ti", "Ti", "Ti", "Ti", "Ti", "Ti", "Ti", "Ti", "Ti", "Ti", "Ti", "Ti", "Ti", "Ti", "Ti", "Ti", "Ti", "Ti", "Ti", "Ti", "Ti", "Ti", "Ti", "Ti", "Ti", "Ti", "Ti", "Ti", "Ti", "Ti", "Ti", "Ti", "Ti", "Ti", "Ti", "Ti", "Ti", "Ti", "Ti", "Ti", "Ti", "Ti", "Ti", "Ti", "Ti", "Ti", "Ti", "Ti", "Ti", "Ti", "Ti", "Ti", "Ti", "Ti", "Ti", "Ti", "Ti", "Ti", "Ti", "Ti", "Ti", "Ti", "Ti", "Ti", "Ti", "Ti", "Ti", "Ti", "Ti", "Ti", "Ti", "Ti", "Ti", "Rh"], "cell": [[9.2738, 0.0, 0.0], [0.0, 10.582654, 0.0], [2.086605, -4.938572, 19.524311]], "positions": [[8.199894, 0.015169, 15.079763], [10.341503, 6.501728, 14.947491], [7.805059, 2.942139, 15.734518], [10.315915, -1.357547, 15.521304], [8.042361, 5.675241, 16.438458], [10.186875, 1.345894, 16.393986], [7.957822, -2.059808, 17.139984], [10.232467, 4.103396, 17.372829], [7.938347, 0.803695, 17.92561], [10.279502, -3.625676, 17.738228], [7.847207, 3.62876, 18.583961], [10.210894, -0.84403, 18.388656], [7.966513, -4.101031, 19.265494], [10.283716, 2.030775, 19.146986], [1.169756, 3.62359, 0.452926], [3.508001, 9.814264, 0.309756], [1.194083, 6.52328, 1.211806], [3.562, 2.047672, 0.977288], [1.136305, 9.372357, 1.96185], [3.489328, 4.915004, 1.539481], [1.287478, 1.59539, 2.665425], [3.451276, 7.725416, 2.33319], [1.153408, 4.456274, 3.119176], [3.406749, 0.02247, 3.139877], [1.043433, 7.214116, 4.037926], [3.790726, 2.827805, 3.689262], [0.902239, -0.44377, 4.6475], [3.128265, 5.687196, 4.374404], [10.36062, 3.826072, 14.856781], [3.149429, -2.616278, 14.442922], [8.80285, 5.405999, 13.317288], [1.79637, 0.919719, 13.7176], [9.4472, -2.359096, 12.800821], [2.125341, 3.661669, 12.621942], [9.038019, 0.336392, 11.989161], [2.049868, 6.495648, 12.147053], [9.08326, 3.309507, 11.191836], [2.300847, -1.218564, 11.782453], [9.079889, 6.081396, 10.476074], [2.123699, 1.619667, 10.901556], [9.201373, -1.709376, 10.076153], [2.209933, 4.427583, 10.026388], [9.111307, 1.216023, 9.290524], [2.117154, 7.330014, 9.400186], [9.192985, 4.023101, 8.443488], [2.229908, -0.429737, 8.970067], [9.001715, 6.904867, 7.738986], [2.225551, 2.355369, 8.099235], [9.202691, -0.834792, 7.384028], [2.270286, 5.280002, 7.308602], [9.256101, 1.904068, 6.397645], [1.868936, 8.099377, 6.723569], [9.439785, 4.864112, 5.785076], [2.548147, 0.364564, 6.111299], [8.159527, 8.362846, 5.088407], [2.154986, 3.040068, 5.395896], [3.61713, 0.039721, 15.145801], [5.797438, 6.101909, 14.907032], [3.188214, 2.711405, 16.285058], [5.654402, -1.561994, 15.550124], [3.294704, 5.626592, 16.464179], [5.650817, 1.228102, 16.361564], [3.284728, -2.103537, 17.193221], [5.584377, 4.117763, 16.887137], [3.29202, 0.655066, 17.999636], [5.64958, -3.710179, 17.648492], [3.32514, 3.698532, 18.759789], [5.603423, -0.902684, 18.366923], [3.313422, -4.114441, 19.316473], [5.588082, 2.011128, 19.059867], [5.8209, 3.664019, 0.423576], [8.095503, 9.793757, 0.39993], [5.816567, 6.558015, 1.143378], [8.184758, 2.054848, 1.020022], [5.757666, 9.367129, 1.934027], [8.12299, 4.919158, 1.579466], [5.917382, 1.596334, 2.647416], [8.088236, 7.730976, 2.384631], [5.781941, 4.473676, 3.108555], [8.029602, 0.019301, 3.168742], [5.675303, 7.222861, 4.010817], [8.419155, 2.824109, 3.705535], [5.531825, -0.436598, 4.650735], [7.757606, 5.683225, 4.394957], [4.423805, 2.636415, 14.099108], [7.753022, -2.670185, 14.417108], [4.023672, 5.30884, 13.503716], [6.407788, 0.725259, 13.703186], [4.794552, -2.428375, 12.806583], [6.641514, 3.790764, 13.097027], [4.376483, 0.42508, 12.15408], [6.727334, 6.472678, 12.094565], [4.511887, 3.295702, 11.313871], [6.906779, -1.268502, 11.72269], [4.407214, 6.060419, 10.597236], [6.760042, 1.65017, 11.012115], [4.550088, -1.658638, 10.112434], [6.826089, 4.470857, 10.11491], [4.504991, 1.217939, 9.344185], [6.71046, 7.314159, 9.405079], [4.571689, 4.033947, 8.482866], [6.875806, -0.423588, 9.003633], [4.366181, 6.894391, 7.76387], [6.849334, 2.363167, 8.154364], [4.567235, -0.831977, 7.411179], [6.904783, 5.281451, 7.322588], [4.623055, 1.912087, 6.419397], [6.491905, 8.098224, 6.729106], [4.800704, 4.866367, 5.792264], [7.172099, 0.37344, 6.134949], [3.531461, 8.368557, 5.074018], [6.786402, 3.04996, 5.415516], [8.770378, 2.36557, 13.536548]]}, "relaxed_by_dft_angstrom": {"symbols": ["Ti", "Ti", "Ti", "Ti", "Ti", "Ti", "Ti", "Ti", "Ti", "Ti", "Ti", "Ti", "Ti", "Ti", "Ti", "Ti", "Ti", "Ti", "Ti", "Ti", "Ti", "Ti", "Ti", "Ti", "Ti", "Ti", "Ti", "Ti", "Ti", "Ti", "Ti", "Ti", "Ti", "Ti", "Ti", "Ti", "Ti", "Ti", "Ti", "Ti", "Ti", "Ti", "Ti", "Ti", "Ti", "Ti", "Ti", "Ti", "Ti", "Ti", "Ti", "Ti", "Ti", "Ti", "Ti", "Ti", "Ti", "Ti", "Ti", "Ti", "Ti", "Ti", "Ti", "Ti", "Ti", "Ti", "Ti", "Ti", "Ti", "Ti", "Ti", "Ti", "Ti", "Ti", "Ti", "Ti", "Ti", "Ti", "Ti", "Ti", "Ti", "Ti", "Ti", "Ti", "Ti", "Ti", "Ti", "Ti", "Ti", "Ti", "Ti", "Ti", "Ti", "Ti", "Ti", "Ti", "Ti", "Ti", "Ti", "Ti", "Ti", "Ti", "Ti", "Ti", "Ti", "Ti", "Ti", "Ti", "Ti", "Ti", "Ti", "Ti", "Rh"], "cell": [[9.2738, 0.0, 0.0], [0.0, 10.582654, 0.0], [2.086605, -4.938572, 19.524311]], "positions": [[8.206681, 0.042902, 15.065444], [10.361075, 6.558906, 14.92842], [7.775157, 2.930303, 15.719601], [10.312441, -1.328959, 15.515036], [8.074527, 5.655478, 16.36923], [10.217576, 1.357949, 16.386414], [7.978421, -2.051963, 17.142726], [10.179809, 4.085528, 17.287105], [7.960176, 0.804434, 17.93869], [10.284508, -3.63928, 17.741981], [7.831405, 3.636443, 18.595632], [10.220661, -0.831557, 18.399777], [7.960376, -4.111887, 19.278812], [10.271559, 2.045113, 19.161665], [1.175078, 3.633475, 0.464682], [3.490191, 9.80942, 0.311692], [1.20006, 6.539639, 1.218277], [3.574755, 2.049707, 0.977022], [1.12446, 9.381026, 1.956094], [3.497302, 4.906906, 1.540667], [1.296638, 1.607578, 2.661569], [3.447411, 7.731921, 2.349598], [1.156263, 4.475158, 3.126058], [3.404979, 0.027021, 3.137181], [1.048501, 7.230577, 4.068316], [3.791752, 2.82519, 3.687709], [0.904601, -0.439984, 4.643495], [3.140956, 5.683307, 4.363593], [10.31263, 3.841154, 14.860535], [3.150611, -2.570851, 14.446942], [8.748374, 5.436114, 13.373401], [1.818419, 0.925717, 13.720821], [9.454595, -2.376812, 12.794601], [2.178596, 3.699238, 12.629321], [9.029366, 0.318801, 12.034043], [2.062288, 6.460113, 12.170504], [9.084824, 3.326927, 11.230725], [2.289759, -1.234694, 11.790876], [9.096893, 6.065117, 10.485105], [2.112615, 1.620451, 10.910533], [9.178807, -1.709684, 10.058275], [2.226702, 4.397025, 10.015454], [9.099631, 1.221678, 9.292299], [2.126016, 7.328674, 9.429785], [9.20196, 4.021705, 8.424016], [2.211526, -0.429326, 8.98461], [9.005794, 6.911399, 7.759969], [2.217918, 2.337329, 8.076769], [9.188886, -0.813766, 7.381609], [2.27261, 5.299518, 7.299727], [9.25224, 1.913138, 6.374239], [1.886099, 8.107586, 6.757418], [9.436266, 4.875814, 5.790238], [2.547359, 0.357601, 6.096717], [8.159334, 8.353855, 5.107637], [2.156525, 3.039315, 5.39495], [3.628055, 0.063474, 15.149674], [5.836382, 6.069153, 14.882836], [3.153698, 2.749642, 16.139028], [5.651389, -1.579549, 15.579823], [3.312368, 5.635064, 16.475543], [5.648357, 1.228966, 16.379111], [3.28117, -2.093499, 17.203838], [5.544864, 4.102159, 16.885629], [3.296959, 0.696427, 18.004771], [5.673519, -3.710524, 17.630763], [3.308809, 3.673517, 18.716279], [5.61307, -0.909939, 18.371521], [3.329575, -4.113947, 19.317949], [5.592634, 2.006462, 19.070546], [5.836633, 3.649963, 0.432694], [8.08723, 9.799083, 0.394308], [5.820153, 6.561803, 1.159899], [8.201904, 2.04842, 1.019969], [5.744595, 9.362898, 1.94227], [8.122292, 4.9275, 1.578985], [5.922077, 1.59713, 2.636646], [8.088639, 7.735589, 2.406238], [5.787505, 4.473374, 3.116185], [8.028587, 0.028531, 3.177378], [5.680138, 7.217755, 4.026529], [8.413624, 2.830644, 3.691975], [5.530771, -0.436503, 4.646666], [7.765658, 5.677604, 4.394957], [4.508545, 2.636995, 14.088748], [7.725352, -2.639688, 14.408362], [3.934815, 5.310194, 13.601784], [6.396723, 0.715399, 13.719868], [4.795634, -2.444273, 12.803872], [6.650669, 3.787811, 13.088674], [4.364473, 0.413106, 12.132952], [6.735471, 6.446611, 12.087176], [4.531379, 3.281456, 11.295572], [6.894769, -1.283032, 11.715402], [4.398982, 6.02516, 10.611404], [6.765257, 1.624073, 11.006288], [4.526184, -1.678163, 10.110879], [6.84116, 4.469601, 10.076323], [4.482741, 1.223732, 9.336522], [6.708381, 7.313877, 9.423961], [4.575591, 4.021544, 8.453831], [6.847455, -0.426689, 8.992309], [4.371116, 6.885697, 7.798523], [6.849341, 2.35618, 8.143681], [4.541101, -0.829959, 7.405166], [6.910027, 5.288822, 7.311542], [4.624948, 1.904241, 6.408425], [6.495097, 8.099385, 6.751391], [4.793359, 4.869961, 5.796574], [7.164473, 0.366123, 6.127737], [3.5415, 8.354797, 5.084407], [6.778952, 3.040507, 5.410338], [8.810449, 2.300208, 13.526117]]}}, {"cell": "clean (10-11) twin boundary", "k_mesh": [4, 6, 1], "energy_eV": -210366.14538684112, "stress_GPa": [[1.9174, 0.0083, -0.1148], [0.0083, -0.379, 0.297], [-0.1148, 0.297, -0.4918]], "total_site_moment_bohr_magnetons": 0.0, "start_made_by": "relaxation in the learned potential PET-MAD", "start_angstrom": {"symbols": ["Ti", "Ti", "Ti", "Ti", "Ti", "Ti", "Ti", "Ti", "Ti", "Ti", "Ti", "Ti", "Ti", "Ti", "Ti", "Ti", "Ti", "Ti", "Ti", "Ti", "Ti", "Ti", "Ti", "Ti", "Ti", "Ti", "Ti", "Ti", "Ti", "Ti", "Ti", "Ti", "Ti", "Ti", "Ti", "Ti", "Ti", "Ti", "Ti", "Ti", "Ti", "Ti", "Ti", "Ti", "Ti", "Ti", "Ti", "Ti", "Ti", "Ti", "Ti", "Ti", "Ti", "Ti", "Ti", "Ti", "Ti", "Ti", "Ti", "Ti", "Ti", "Ti", "Ti", "Ti", "Ti", "Ti", "Ti", "Ti", "Ti", "Ti", "Ti", "Ti", "Ti", "Ti", "Ti", "Ti", "Ti", "Ti", "Ti", "Ti", "Ti", "Ti", "Ti", "Ti"], "cell": [[8.8053, -0.0, 0.0], [-1.46755, 5.287906, 0.0], [-0.073378, 0.969449, 31.313173]], "positions": [[3.486124, 5.436102, 23.640529], [3.490704, 1.723911, 25.576501], [2.013436, 4.234139, 25.853377], [0.542851, 2.951038, 27.968863], [3.483304, 5.728514, 27.950425], [2.016021, 4.259084, 30.094539], [0.551189, 1.717879, 30.318815], [3.560421, 4.540173, 1.024664], [2.095589, 1.998968, 1.24894], [0.628306, 0.529538, 3.393053], [3.568759, 3.307015, 3.374616], [2.098174, 2.023913, 5.490102], [3.556006, 4.534141, 5.766978], [0.625486, 0.82195, 7.702949], [2.029194, 2.969499, 23.308551], [0.556047, 1.35005, 21.420337], [3.504996, 4.187497, 21.060325], [2.030999, 2.549173, 19.199311], [2.048123, 5.394744, 18.825165], [3.50841, 3.748591, 16.974285], [2.059592, 1.309107, 16.595718], [2.052018, 4.948945, 14.74776], [0.6032, 2.509461, 14.369194], [2.063487, 0.863308, 12.518314], [2.080611, 3.708879, 12.144168], [0.606614, 2.070555, 10.283154], [3.555563, 4.908002, 9.923141], [2.082416, 3.288553, 8.034928], [6.421224, 5.436102, 23.640529], [6.425804, 1.723911, 25.576501], [4.948536, 4.234139, 25.853377], [3.477951, 2.951038, 27.968863], [6.418404, 5.728514, 27.950425], [4.951121, 4.259084, 30.094539], [3.486289, 1.717879, 30.318815], [6.495521, 4.540173, 1.024664], [5.030689, 1.998968, 1.24894], [3.563406, 0.529538, 3.393053], [6.503859, 3.307015, 3.374616], [5.033274, 2.023913, 5.490102], [6.491106, 4.534141, 5.766978], [3.560586, 0.82195, 7.702949], [4.964294, 2.969499, 23.308551], [3.491147, 1.35005, 21.420337], [6.440096, 4.187497, 21.060325], [4.966099, 2.549173, 19.199311], [4.983223, 5.394744, 18.825165], [6.44351, 3.748591, 16.974285], [4.994692, 1.309107, 16.595718], [4.987118, 4.948945, 14.74776], [3.5383, 2.509461, 14.369194], [4.998587, 0.863308, 12.518314], [5.015711, 3.708879, 12.144168], [3.541714, 2.070555, 10.283154], [6.490663, 4.908002, 9.923141], [5.017516, 3.288553, 8.034928], [0.551024, 5.436102, 23.640529], [0.555604, 1.723911, 25.576501], [-0.921664, 4.234139, 25.853377], [6.413051, 2.951038, 27.968863], [0.548204, 5.728514, 27.950425], [-0.919079, 4.259084, 30.094539], [6.421389, 1.717879, 30.318815], [0.625321, 4.540173, 1.024664], [7.965789, 1.998968, 1.24894], [6.498506, 0.529538, 3.393053], [0.633659, 3.307015, 3.374616], [7.968374, 2.023913, 5.490102], [0.620906, 4.534141, 5.766978], [6.495686, 0.82195, 7.702949], [7.899394, 2.969499, 23.308551], [6.426247, 1.35005, 21.420337], [0.569896, 4.187497, 21.060325], [7.901199, 2.549173, 19.199311], [-0.886977, 5.394744, 18.825165], [0.57331, 3.748591, 16.974285], [7.929792, 1.309107, 16.595718], [-0.883082, 4.948945, 14.74776], [6.4734, 2.509461, 14.369194], [7.933687, 0.863308, 12.518314], [-0.854489, 3.708879, 12.144168], [6.476814, 2.070555, 10.283154], [0.620463, 4.908002, 9.923141], [-0.852684, 3.288553, 8.034928]]}, "relaxed_by_dft_angstrom": {"symbols": ["Ti", "Ti", "Ti", "Ti", "Ti", "Ti", "Ti", "Ti", "Ti", "Ti", "Ti", "Ti", "Ti", "Ti", "Ti", "Ti", "Ti", "Ti", "Ti", "Ti", "Ti", "Ti", "Ti", "Ti", "Ti", "Ti", "Ti", "Ti", "Ti", "Ti", "Ti", "Ti", "Ti", "Ti", "Ti", "Ti", "Ti", "Ti", "Ti", "Ti", "Ti", "Ti", "Ti", "Ti", "Ti", "Ti", "Ti", "Ti", "Ti", "Ti", "Ti", "Ti", "Ti", "Ti", "Ti", "Ti", "Ti", "Ti", "Ti", "Ti", "Ti", "Ti", "Ti", "Ti", "Ti", "Ti", "Ti", "Ti", "Ti", "Ti", "Ti", "Ti", "Ti", "Ti", "Ti", "Ti", "Ti", "Ti", "Ti", "Ti", "Ti", "Ti", "Ti", "Ti"], "cell": [[8.8053, 0.0, 0.0], [-1.46755, 5.287906, 0.0], [-0.073378, 0.969449, 31.313173]], "positions": [[3.495286, 5.414456, 23.63594], [3.494652, 1.707471, 25.536297], [2.023453, 4.215751, 25.852533], [0.554068, 2.956346, 27.962268], [3.489871, 5.748814, 27.931642], [2.02027, 4.261156, 30.074581], [0.552258, 1.728696, 30.354635], [3.559352, 4.529356, 0.988843], [2.09134, 1.996896, 1.268897], [0.621739, 0.509238, 3.411836], [3.557542, 3.301706, 3.381211], [2.088157, 2.042301, 5.490946], [3.552058, 4.550581, 5.807181], [0.616324, 0.843596, 7.707539], [2.031868, 2.946477, 23.2965], [0.565775, 1.336462, 21.414758], [3.506016, 4.17412, 21.056302], [2.039961, 2.541914, 19.194436], [2.046486, 5.387071, 18.822816], [3.515363, 3.746804, 16.9704], [2.055124, 1.305577, 16.597514], [2.056486, 4.952475, 14.745965], [0.596247, 2.511248, 14.373079], [2.065124, 0.870981, 12.520663], [2.071649, 3.716138, 12.149042], [0.605594, 2.083932, 10.287177], [3.545835, 4.92159, 9.92872], [2.079742, 3.311575, 8.046978], [6.430386, 5.414456, 23.63594], [6.429752, 1.707471, 25.536297], [4.958553, 4.215751, 25.852533], [3.489168, 2.956346, 27.962268], [6.424971, 5.748814, 27.931642], [4.95537, 4.261156, 30.074581], [3.487358, 1.728696, 30.354635], [6.494452, 4.529356, 0.988843], [5.02644, 1.996896, 1.268897], [3.556839, 0.509238, 3.411836], [6.492642, 3.301706, 3.381211], [5.023257, 2.042301, 5.490946], [6.487158, 4.550581, 5.807181], [3.551424, 0.843596, 7.707539], [4.966968, 2.946477, 23.2965], [3.500875, 1.336462, 21.414758], [6.441116, 4.17412, 21.056302], [4.975061, 2.541914, 19.194436], [4.981586, 5.387071, 18.822816], [6.450463, 3.746804, 16.9704], [4.990224, 1.305577, 16.597514], [4.991586, 4.952475, 14.745965], [3.531347, 2.511248, 14.373079], [5.000224, 0.870981, 12.520663], [5.006749, 3.716138, 12.149042], [3.540694, 2.083932, 10.287177], [6.480935, 4.92159, 9.92872], [5.014842, 3.311575, 8.046978], [0.560186, 5.414456, 23.63594], [0.559552, 1.707471, 25.536297], [-0.911647, 4.215751, 25.852533], [6.424268, 2.956346, 27.962268], [0.554771, 5.748814, 27.931642], [-0.91483, 4.261156, 30.074581], [6.422458, 1.728696, 30.354635], [0.624252, 4.529356, 0.988843], [7.96154, 1.996896, 1.268897], [6.491939, 0.509238, 3.411836], [0.622442, 3.301706, 3.381211], [7.958357, 2.042301, 5.490946], [0.616958, 4.550581, 5.807181], [6.486524, 0.843596, 7.707539], [7.902068, 2.946477, 23.2965], [6.435975, 1.336462, 21.414758], [0.570916, 4.17412, 21.056302], [7.910161, 2.541914, 19.194436], [-0.888614, 5.387071, 18.822816], [0.580263, 3.746804, 16.9704], [7.925324, 1.305577, 16.597514], [-0.878614, 4.952475, 14.745965], [6.466447, 2.511248, 14.373079], [7.935324, 0.870981, 12.520663], [-0.863451, 3.716138, 12.149042], [6.475794, 2.083932, 10.287177], [0.610735, 4.92159, 9.92872], [-0.855358, 3.311575, 8.046978]]}}, {"cell": "(10-11) twin boundary with one Rh", "site": "in place of one Ti, 0.6 Å from site 2, with like sites only 2.94 Å apart, 7 neighbours at 2.52–2.70 Å and the next at 3.18", "energy_from_the_grain_eV": -0.591, "k_mesh": [4, 6, 1], "energy_eV": -214278.58306574647, "stress_GPa": [[2.0906, -0.1254, -0.1124], [-0.1254, 0.0061, 0.3076], [-0.1124, 0.3076, 0.1108]], "total_site_moment_bohr_magnetons": 0.0, "start_made_by": "relaxation in the learned potential PET-MAD", "start_angstrom": {"symbols": ["Ti", "Ti", "Ti", "Ti", "Ti", "Ti", "Ti", "Ti", "Ti", "Ti", "Ti", "Ti", "Ti", "Ti", "Ti", "Ti", "Ti", "Ti", "Ti", "Ti", "Ti", "Ti", "Ti", "Ti", "Ti", "Ti", "Ti", "Ti", "Ti", "Ti", "Ti", "Ti", "Ti", "Ti", "Ti", "Ti", "Ti", "Ti", "Ti", "Ti", "Ti", "Ti", "Ti", "Ti", "Ti", "Ti", "Ti", "Ti", "Ti", "Ti", "Ti", "Ti", "Ti", "Ti", "Ti", "Ti", "Ti", "Ti", "Ti", "Ti", "Ti", "Ti", "Ti", "Ti", "Ti", "Ti", "Rh", "Ti", "Ti", "Ti", "Ti", "Ti", "Ti", "Ti", "Ti", "Ti", "Ti", "Ti", "Ti", "Ti", "Ti", "Ti", "Ti", "Ti"], "cell": [[8.8053, 0.0, 0.0], [-1.46755, 5.287906, 0.0], [-0.073378, 0.969449, 31.313173]], "positions": [[3.474853, 5.422893, 23.651422], [3.487043, 1.712008, 25.576789], [2.014036, 4.218559, 25.881037], [0.535125, 2.960676, 28.000786], [3.475256, 5.756295, 27.996321], [1.976357, 4.258719, 30.123004], [0.56307, 1.736238, 30.413173], [3.537332, 4.546977, 0.982231], [2.205377, 1.994073, 1.320281], [0.626792, 0.659542, 3.397835], [3.799754, 3.286614, 3.388466], [2.193438, 2.046141, 5.445716], [3.52403, 4.557568, 5.82115], [0.632068, 0.832974, 7.67446], [2.013935, 2.951854, 23.31968], [0.548045, 1.343625, 21.426277], [3.486327, 4.179562, 21.069648], [2.019506, 2.549093, 19.197087], [2.023994, 5.391552, 18.829794], [3.494043, 3.75267, 16.96626], [2.031894, 1.308762, 16.594741], [2.036624, 4.957312, 14.733223], [0.569057, 2.514029, 14.364162], [2.041982, 0.875041, 12.509954], [2.047688, 3.715427, 12.133266], [0.579948, 2.081721, 10.263626], [3.517509, 4.923881, 9.882461], [2.019202, 3.309765, 8.003076], [6.413918, 5.421725, 23.6522], [6.410218, 1.714463, 25.558454], [4.939202, 4.227957, 25.878479], [3.468568, 2.966062, 28.007062], [6.403877, 5.753842, 27.985698], [4.929053, 4.237674, 30.134689], [3.430746, 1.73695, 30.420956], [6.465984, 4.507277, 0.993198], [5.113338, 2.034133, 1.418493], [3.583368, 0.44554, 3.424955], [7.132146, 3.290725, 3.399084], [5.112402, 2.068211, 5.37207], [6.461421, 4.508203, 5.834015], [3.499435, 0.848317, 7.651313], [4.945665, 2.95246, 23.320364], [3.481486, 1.343896, 21.425418], [6.420197, 4.180164, 21.068753], [4.955905, 2.548832, 19.197396], [4.960331, 5.391123, 18.828954], [6.428908, 3.753245, 16.963389], [4.967083, 1.308454, 16.5972], [4.967602, 4.957806, 14.731191], [3.509029, 2.512974, 14.365939], [4.969051, 0.874319, 12.490318], [4.975334, 3.720122, 12.12742], [3.510577, 2.0881, 10.247663], [6.447839, 4.919692, 9.892992], [4.969215, 3.293548, 8.002415], [0.543551, 5.422662, 23.66361], [0.534215, 1.713834, 25.566932], [-0.935312, 4.223915, 25.880009], [6.400571, 2.963254, 27.980058], [0.544208, 5.754028, 27.948068], [-0.914208, 4.276445, 30.098083], [6.426237, 1.736102, 30.380787], [0.522183, 4.497505, 1.137373], [7.970986, 1.955439, 1.241334], [6.604942, 0.388371, 3.431865], [1.11841, 3.293438, 3.395011], [7.988239, 1.984485, 5.529345], [0.497898, 4.537835, 5.668346], [6.479831, 0.850989, 7.680227], [7.885063, 2.952186, 23.318583], [6.416882, 1.345433, 21.425942], [0.55112, 4.179531, 21.073717], [7.890416, 2.54914, 19.197542], [-0.910043, 5.391515, 18.828461], [0.560251, 3.752382, 16.965996], [7.90118, 1.309144, 16.594672], [-0.903075, 4.955816, 14.733576], [6.438683, 2.513166, 14.357746], [7.913251, 0.872454, 12.499079], [-0.889864, 3.71656, 12.129764], [6.445429, 2.082127, 10.26913], [0.591336, 4.919961, 9.923693], [-0.864077, 3.316743, 8.033001]]}, "relaxed_by_dft_angstrom": {"symbols": ["Ti", "Ti", "Ti", "Ti", "Ti", "Ti", "Ti", "Ti", "Ti", "Ti", "Ti", "Ti", "Ti", "Ti", "Ti", "Ti", "Ti", "Ti", "Ti", "Ti", "Ti", "Ti", "Ti", "Ti", "Ti", "Ti", "Ti", "Ti", "Ti", "Ti", "Ti", "Ti", "Ti", "Ti", "Ti", "Ti", "Ti", "Ti", "Ti", "Ti", "Ti", "Ti", "Ti", "Ti", "Ti", "Ti", "Ti", "Ti", "Ti", "Ti", "Ti", "Ti", "Ti", "Ti", "Ti", "Ti", "Ti", "Ti", "Ti", "Ti", "Ti", "Ti", "Ti", "Ti", "Ti", "Ti", "Rh", "Ti", "Ti", "Ti", "Ti", "Ti", "Ti", "Ti", "Ti", "Ti", "Ti", "Ti", "Ti", "Ti", "Ti", "Ti", "Ti", "Ti"], "cell": [[8.8053, 0.0, 0.0], [-1.46755, 5.287906, 0.0], [-0.073378, 0.969449, 31.313173]], "positions": [[3.476023, 5.407476, 23.655315], [3.481983, 1.702909, 25.566726], [2.00973, 4.207725, 25.878455], [0.535154, 2.948003, 27.999883], [3.473765, 5.742929, 27.974886], [1.976498, 4.255274, 30.120571], [0.584014, 1.718681, 30.393855], [3.549093, 4.551536, 1.00058], [2.207866, 1.978771, 1.282666], [0.636334, 0.672983, 3.411527], [3.752138, 3.332095, 3.382201], [2.215651, 2.028159, 5.482146], [3.535242, 4.587148, 5.803835], [0.646382, 0.85409, 7.670592], [2.015916, 2.935947, 23.317398], [0.548329, 1.329333, 21.426072], [3.488587, 4.165003, 21.071058], [2.020608, 2.5374, 19.199333], [2.026278, 5.381109, 18.832637], [3.49339, 3.745606, 16.969539], [2.032085, 1.302468, 16.596523], [2.034156, 4.955594, 14.734426], [0.568175, 2.512552, 14.370014], [2.041077, 0.88032, 12.513068], [2.045453, 3.716985, 12.134148], [0.573777, 2.086601, 10.261005], [3.532585, 4.932529, 9.893123], [2.032576, 3.322021, 8.015244], [6.415615, 5.408192, 23.652354], [6.415305, 1.701358, 25.558211], [4.943095, 4.210485, 25.882184], [3.46144, 2.949405, 28.004164], [6.404878, 5.746852, 27.991958], [4.913823, 4.243758, 30.11917], [3.461511, 1.708719, 30.41101], [6.465401, 4.515955, 0.983609], [5.11303, 2.015428, 1.332528], [3.574368, 0.526305, 3.407033], [6.851014, 3.316592, 3.383029], [5.10891, 2.077595, 5.427861], [6.465399, 4.547824, 5.817098], [3.514282, 0.828394, 7.66973], [4.949445, 2.938885, 23.319992], [3.484547, 1.329009, 21.42743], [6.422815, 4.165459, 21.070298], [4.9575, 2.537709, 19.199289], [4.961786, 5.380312, 18.830986], [6.428685, 3.74528, 16.964145], [4.96598, 1.30225, 16.600152], [4.968818, 4.956882, 14.736758], [3.509848, 2.513622, 14.370185], [4.965315, 0.875629, 12.497631], [4.977914, 3.721402, 12.137808], [3.510466, 2.097018, 10.253063], [6.452049, 4.925318, 9.893698], [4.969891, 3.304608, 8.008454], [0.544377, 5.406778, 23.661038], [0.53854, 1.706565, 25.564489], [-0.93618, 4.215229, 25.881255], [6.401241, 2.954578, 27.983258], [0.539185, 5.73941, 27.955904], [-0.921352, 4.253883, 30.108344], [6.425318, 1.734585, 30.369983], [0.533646, 4.519862, 1.146611], [7.997316, 1.970494, 1.279334], [6.572918, 0.495024, 3.416611], [1.232602, 3.266367, 3.39506], [7.991568, 2.028154, 5.491883], [0.53179, 4.550001, 5.669301], [6.494647, 0.861644, 7.70159], [7.886443, 2.939179, 23.318758], [6.418158, 1.329512, 21.428317], [0.552972, 4.165539, 21.072434], [7.891472, 2.537069, 19.200049], [-0.909322, 5.379682, 18.830651], [0.561261, 3.746873, 16.968818], [7.902979, 1.30387, 16.599893], [-0.906138, 4.953995, 14.737119], [6.439797, 2.510493, 14.359864], [7.911956, 0.877789, 12.496936], [-0.883246, 3.722446, 12.135002], [6.449157, 2.096697, 10.273658], [0.595134, 4.926275, 9.929232], [-0.867747, 3.330357, 8.025909]]}}, {"cell": "(10-11) twin boundary with one Rh", "site": "in place of one Ti, 0.4 Å from site 5, with like sites only 2.82 Å apart, 11 neighbours at 2.55–3.26 Å and the next at 3.51", "energy_from_the_grain_eV": -0.224, "k_mesh": [4, 6, 1], "energy_eV": -214278.2193130601, "stress_GPa": [[2.0591, -0.3031, -0.9697], [-0.3031, 0.3539, 0.1612], [-0.9697, 0.1612, 0.0353]], "total_site_moment_bohr_magnetons": 0.0, "start_made_by": "relaxation in the learned potential PET-MAD", "start_angstrom": {"symbols": ["Ti", "Ti", "Ti", "Ti", "Ti", "Rh", "Ti", "Ti", "Ti", "Ti", "Ti", "Ti", "Ti", "Ti", "Ti", "Ti", "Ti", "Ti", "Ti", "Ti", "Ti", "Ti", "Ti", "Ti", "Ti", "Ti", "Ti", "Ti", "Ti", "Ti", "Ti", "Ti", "Ti", "Ti", "Ti", "Ti", "Ti", "Ti", "Ti", "Ti", "Ti", "Ti", "Ti", "Ti", "Ti", "Ti", "Ti", "Ti", "Ti", "Ti", "Ti", "Ti", "Ti", "Ti", "Ti", "Ti", "Ti", "Ti", "Ti", "Ti", "Ti", "Ti", "Ti", "Ti", "Ti", "Ti", "Ti", "Ti", "Ti", "Ti", "Ti", "Ti", "Ti", "Ti", "Ti", "Ti", "Ti", "Ti", "Ti", "Ti", "Ti", "Ti", "Ti", "Ti"], "cell": [[8.8053, 0.0, 0.0], [-1.46755, 5.287906, 0.0], [-0.073378, 0.969449, 31.313173]], "positions": [[3.27547, 5.389079, 23.739534], [3.175045, 1.70656, 25.588451], [1.693211, 4.182425, 25.853758], [0.143099, 2.761668, 27.86873], [3.214749, 5.869593, 27.678564], [1.666899, 4.317648, 30.131757], [0.827242, 1.851207, 30.332037], [3.782817, 4.610763, 1.082058], [2.477778, 2.056415, 1.104677], [0.914087, 0.548364, 3.36933], [3.800291, 3.31852, 3.376263], [2.3107, 2.077375, 5.490638], [3.767183, 4.573815, 5.805239], [0.80817, 0.860072, 7.695425], [1.896257, 2.919458, 23.278978], [0.381726, 1.305665, 21.465163], [3.39687, 4.152089, 21.100685], [1.930471, 2.512143, 19.22892], [1.994514, 5.364292, 18.836992], [3.457646, 3.727647, 16.985403], [2.049277, 1.291394, 16.615572], [2.053416, 4.944525, 14.7586], [0.647692, 2.505251, 14.385367], [2.118104, 0.872728, 12.525918], [2.174188, 3.717959, 12.151061], [0.709716, 2.094421, 10.279869], [3.695568, 4.932389, 9.924439], [2.232542, 3.330347, 8.042946], [6.187362, 5.362447, 23.668959], [6.315392, 1.666127, 25.603401], [4.686703, 4.090346, 25.956504], [2.876731, 3.074153, 28.159538], [6.07502, 5.720739, 27.987003], [4.486516, 4.384277, 30.075045], [3.831154, 1.549876, 30.290268], [6.755449, 4.52789, 0.972778], [5.285495, 2.08754, 1.225207], [3.784228, 0.556621, 3.39065], [6.750103, 3.354176, 3.371857], [5.260037, 2.060236, 5.471849], [6.682564, 4.577324, 5.798295], [3.736491, 0.862529, 7.694527], [4.788523, 2.923042, 23.316898], [3.339415, 1.295895, 21.442177], [6.332881, 4.142874, 21.077053], [4.85691, 2.519245, 19.221898], [4.916227, 5.364299, 18.844524], [6.390753, 3.730268, 16.988742], [4.988302, 1.290508, 16.613186], [4.988686, 4.944354, 14.75516], [3.581665, 2.504466, 14.380614], [5.053233, 0.871627, 12.523784], [5.109622, 3.718777, 12.150292], [3.650698, 2.094004, 10.282427], [6.632955, 4.928976, 9.922852], [5.170275, 3.33045, 8.033564], [0.353923, 5.353155, 23.630982], [0.353189, 1.701465, 25.401164], [-1.217994, 4.221725, 25.991287], [5.987589, 2.917479, 28.125252], [0.43891, 5.668358, 28.005802], [-1.187906, 4.309819, 30.016351], [6.712227, 1.745048, 30.542793], [0.794901, 4.548481, 0.900623], [8.275443, 2.036438, 1.23579], [6.738825, 0.556454, 3.345851], [0.904465, 3.3351, 3.319488], [8.184086, 2.071311, 5.452912], [0.817855, 4.58084, 5.75835], [6.677337, 0.866758, 7.703807], [7.703544, 2.922382, 23.340678], [6.267794, 1.298419, 21.454408], [0.441403, 4.148222, 21.051728], [7.792254, 2.513304, 19.21233], [-0.951852, 5.36607, 18.845304], [0.520363, 3.729283, 16.99483], [7.920074, 1.290632, 16.609196], [-0.880578, 4.944086, 14.758775], [6.516069, 2.504562, 14.381659], [7.990365, 0.871872, 12.523621], [-0.760246, 3.717405, 12.155442], [6.587705, 2.09365, 10.285485], [0.756342, 4.933469, 9.92858], [-0.689703, 3.33117, 8.02011]]}, "relaxed_by_dft_angstrom": {"symbols": ["Ti", "Ti", "Ti", "Ti", "Ti", "Rh", "Ti", "Ti", "Ti", "Ti", "Ti", "Ti", "Ti", "Ti", "Ti", "Ti", "Ti", "Ti", "Ti", "Ti", "Ti", "Ti", "Ti", "Ti", "Ti", "Ti", "Ti", "Ti", "Ti", "Ti", "Ti", "Ti", "Ti", "Ti", "Ti", "Ti", "Ti", "Ti", "Ti", "Ti", "Ti", "Ti", "Ti", "Ti", "Ti", "Ti", "Ti", "Ti", "Ti", "Ti", "Ti", "Ti", "Ti", "Ti", "Ti", "Ti", "Ti", "Ti", "Ti", "Ti", "Ti", "Ti", "Ti", "Ti", "Ti", "Ti", "Ti", "Ti", "Ti", "Ti", "Ti", "Ti", "Ti", "Ti", "Ti", "Ti", "Ti", "Ti", "Ti", "Ti", "Ti", "Ti", "Ti", "Ti"], "cell": [[8.8053, 0.0, 0.0], [-1.46755, 5.287906, 0.0], [-0.073378, 0.969449, 31.313173]], "positions": [[3.29444, 5.386234, 23.720296], [3.257365, 1.7074, 25.614133], [1.738338, 4.171681, 25.844815], [0.276459, 2.845731, 27.915262], [3.254021, 5.766991, 27.759764], [1.672931, 4.291822, 30.187308], [0.773905, 1.831714, 30.322463], [3.748533, 4.651686, 1.078577], [2.486885, 2.044001, 1.104438], [0.873076, 0.558491, 3.35062], [3.784668, 3.333844, 3.379698], [2.294467, 2.082127, 5.488334], [3.724776, 4.578465, 5.802501], [0.788565, 0.863204, 7.696522], [1.908526, 2.907337, 23.299936], [0.406668, 1.306876, 21.462205], [3.402357, 4.1456, 21.10518], [1.950879, 2.511991, 19.216525], [2.000773, 5.355412, 18.835305], [3.463983, 3.728381, 16.972299], [2.038343, 1.288316, 16.613046], [2.050617, 4.949219, 14.751975], [0.631513, 2.506915, 14.386174], [2.100608, 0.880016, 12.52014], [2.14887, 3.721976, 12.150314], [0.687592, 2.100657, 10.274847], [3.672152, 4.938645, 9.917598], [2.199252, 3.341223, 8.038615], [6.215195, 5.360751, 23.655576], [6.288876, 1.665612, 25.588206], [4.749288, 4.127048, 25.898895], [3.035718, 3.002703, 28.1668], [6.170081, 5.746222, 27.965102], [4.587042, 4.369974, 30.137393], [3.767901, 1.473466, 30.287405], [6.66603, 4.54592, 0.962903], [5.278155, 2.099246, 1.320489], [3.745845, 0.548503, 3.391694], [6.766796, 3.360985, 3.369348], [5.2355, 2.068047, 5.454441], [6.659941, 4.575286, 5.794497], [3.711076, 0.871292, 7.693127], [4.805514, 2.909446, 23.309213], [3.355203, 1.295555, 21.422435], [6.352746, 4.13436, 21.074662], [4.868644, 2.520457, 19.22054], [4.916134, 5.359392, 18.842958], [6.399899, 3.731755, 16.983464], [4.981565, 1.289659, 16.618376], [4.981192, 4.949657, 14.748714], [3.567084, 2.504887, 14.377559], [5.037092, 0.878022, 12.511807], [5.087011, 3.723098, 12.151419], [3.626369, 2.103925, 10.277842], [6.603184, 4.936348, 9.920398], [5.143138, 3.335131, 8.022959], [0.394835, 5.360819, 23.63735], [0.384321, 1.6564, 25.484273], [-1.167342, 4.159591, 25.967129], [6.047141, 2.942692, 28.074542], [0.4261, 5.716838, 27.967974], [-1.15574, 4.31864, 30.015557], [6.631379, 1.801743, 30.464061], [0.722684, 4.547171, 0.926113], [8.239829, 2.030363, 1.223933], [6.719285, 0.552763, 3.391312], [0.890178, 3.334781, 3.328819], [8.176061, 2.070877, 5.461978], [0.783322, 4.582713, 5.760219], [6.655745, 0.871524, 7.695781], [7.738953, 2.919641, 23.355221], [6.302089, 1.293201, 21.442259], [0.455546, 4.137569, 21.057195], [7.808604, 2.511762, 19.198902], [-0.947553, 5.362757, 18.854491], [0.522439, 3.732851, 16.987432], [7.916223, 1.287502, 16.606356], [-0.885903, 4.946745, 14.745662], [6.496284, 2.505808, 14.381883], [7.974334, 0.879229, 12.516537], [-0.783356, 3.721564, 12.149766], [6.559042, 2.101838, 10.277821], [0.733858, 4.939727, 9.930937], [-0.716637, 3.334029, 8.027414]]}}, {"cell": "(10-11) twin boundary with one Rh", "site": "in place of one Ti, 0.4 Å from site 3, with like sites only 2.87 Å apart, 11 neighbours at 2.55–3.29 Å and the next at 3.51", "energy_from_the_grain_eV": -0.143, "k_mesh": [4, 6, 1], "energy_eV": -214278.13609172375, "stress_GPa": [[1.9381, -0.3097, -1.3431], [-0.3097, 0.4589, 0.0588], [-1.3431, 0.0588, 0.0948]], "total_site_moment_bohr_magnetons": 0.0, "start_made_by": "relaxation in the learned potential PET-MAD", "start_angstrom": {"symbols": ["Ti", "Ti", "Ti", "Ti", "Ti", "Ti", "Ti", "Ti", "Ti", "Ti", "Ti", "Ti", "Ti", "Ti", "Ti", "Ti", "Ti", "Ti", "Ti", "Ti", "Ti", "Ti", "Ti", "Ti", "Ti", "Ti", "Ti", "Ti", "Ti", "Ti", "Ti", "Ti", "Ti", "Ti", "Ti", "Rh", "Ti", "Ti", "Ti", "Ti", "Ti", "Ti", "Ti", "Ti", "Ti", "Ti", "Ti", "Ti", "Ti", "Ti", "Ti", "Ti", "Ti", "Ti", "Ti", "Ti", "Ti", "Ti", "Ti", "Ti", "Ti", "Ti", "Ti", "Ti", "Ti", "Ti", "Ti", "Ti", "Ti", "Ti", "Ti", "Ti", "Ti", "Ti", "Ti", "Ti", "Ti", "Ti", "Ti", "Ti", "Ti", "Ti", "Ti", "Ti"], "cell": [[8.8053, 0.0, 0.0], [-1.46755, 5.287906, 0.0], [-0.073378, 0.969449, 31.313173]], "positions": [[3.241777, 5.376859, 23.653801], [3.210682, 1.656622, 25.571062], [1.715301, 4.169213, 25.862616], [0.194394, 2.925432, 27.987529], [3.125263, 5.691757, 27.999238], [1.61331, 4.141883, 30.306519], [0.197131, 1.684231, 30.179411], [3.230348, 4.565462, 1.069976], [2.645893, 1.770137, 1.450715], [1.027059, 0.526149, 3.559084], [4.088517, 3.283865, 3.343691], [2.497166, 2.152739, 5.431807], [3.916222, 4.595822, 5.861242], [0.935245, 0.935944, 7.64007], [1.81846, 2.912706, 23.312382], [0.366177, 1.31427, 21.422164], [3.367361, 4.156551, 21.067539], [1.909124, 2.536834, 19.197532], [1.9854, 5.386029, 18.82392], [3.456668, 3.759575, 16.964664], [2.072838, 1.321572, 16.591473], [2.07429, 4.981472, 14.732844], [0.69359, 2.545273, 14.361936], [2.160165, 0.916838, 12.501389], [2.243755, 3.76929, 12.119165], [0.775462, 2.142323, 10.261397], [3.800524, 4.991821, 9.893388], [2.336269, 3.366523, 8.0521], [6.170841, 5.372891, 23.664252], [6.149749, 1.652992, 25.56735], [4.638267, 4.151268, 25.902916], [3.083622, 2.906965, 28.025154], [6.115469, 5.655361, 27.935579], [4.547671, 4.12214, 30.059153], [3.169532, 1.638288, 30.341168], [6.011614, 4.624656, 1.060435], [5.513021, 2.103521, 1.236627], [3.981227, 0.455983, 3.634263], [7.079196, 3.407702, 3.14425], [5.464021, 2.123933, 5.459207], [6.785622, 4.602426, 5.7788], [3.877664, 0.929709, 7.657011], [4.754861, 2.909421, 23.332068], [3.305578, 1.318292, 21.423637], [6.296766, 4.155364, 21.0711], [4.843544, 2.538721, 19.194806], [4.919014, 5.38613, 18.825007], [6.392393, 3.759638, 16.966107], [5.005956, 1.322377, 16.588677], [5.011075, 4.981082, 14.737543], [3.625753, 2.545927, 14.355449], [5.097744, 0.913781, 12.508111], [5.181101, 3.769104, 12.128311], [3.720932, 2.138252, 10.274469], [6.740678, 4.988385, 9.908046], [5.285343, 3.368474, 8.055057], [0.304239, 5.380767, 23.641404], [0.295513, 1.651394, 25.560607], [-1.205863, 4.152597, 25.85462], [6.102045, 2.874133, 28.026], [0.211922, 5.66381, 28.003128], [-1.405775, 4.170499, 30.273285], [6.181895, 1.604428, 30.402252], [0.108551, 4.57635, 0.969718], [8.467594, 1.713005, 1.289674], [6.780701, 0.547858, 3.41109], [1.149059, 3.379651, 3.192329], [8.325626, 2.154309, 5.398041], [0.930664, 4.580591, 5.831145], [6.832066, 0.919692, 7.691572], [7.692679, 2.908023, 23.307045], [6.234637, 1.316849, 21.426774], [0.432283, 4.156373, 21.059373], [7.776052, 2.538083, 19.199109], [-0.953402, 5.385923, 18.822229], [0.523137, 3.758865, 16.969275], [7.940928, 1.322623, 16.591678], [-0.85777, 4.981915, 14.739375], [6.562124, 2.546358, 14.358067], [8.036821, 0.916154, 12.512718], [-0.683683, 3.767808, 12.13232], [6.658377, 2.140939, 10.285911], [0.859458, 4.996239, 9.884334], [-0.611992, 3.378656, 8.021746]]}, "relaxed_by_dft_angstrom": {"symbols": ["Ti", "Ti", "Ti", "Ti", "Ti", "Ti", "Ti", "Ti", "Ti", "Ti", "Ti", "Ti", "Ti", "Ti", "Ti", "Ti", "Ti", "Ti", "Ti", "Ti", "Ti", "Ti", "Ti", "Ti", "Ti", "Ti", "Ti", "Ti", "Ti", "Ti", "Ti", "Ti", "Ti", "Ti", "Ti", "Rh", "Ti", "Ti", "Ti", "Ti", "Ti", "Ti", "Ti", "Ti", "Ti", "Ti", "Ti", "Ti", "Ti", "Ti", "Ti", "Ti", "Ti", "Ti", "Ti", "Ti", "Ti", "Ti", "Ti", "Ti", "Ti", "Ti", "Ti", "Ti", "Ti", "Ti", "Ti", "Ti", "Ti", "Ti", "Ti", "Ti", "Ti", "Ti", "Ti", "Ti", "Ti", "Ti", "Ti", "Ti", "Ti", "Ti", "Ti", "Ti"], "cell": [[8.8053, 0.0, 0.0], [-1.46755, 5.287906, 0.0], [-0.073378, 0.969449, 31.313173]], "positions": [[3.262905, 5.37771, 23.664692], [3.229363, 1.672116, 25.563375], [1.710893, 4.187089, 25.858757], [0.195756, 2.930582, 27.958908], [3.13633, 5.695593, 27.934282], [1.621593, 4.134138, 30.279789], [0.220764, 1.663494, 30.168253], [3.203934, 4.544001, 1.085276], [2.566119, 1.82436, 1.464014], [0.966994, 0.575854, 3.522533], [4.051127, 3.311418, 3.34641], [2.45628, 2.138608, 5.447852], [3.864995, 4.604916, 5.829416], [0.901445, 0.922201, 7.64973], [1.848606, 2.916981, 23.31259], [0.391413, 1.315437, 21.422388], [3.394463, 4.149305, 21.079216], [1.934891, 2.534108, 19.197604], [2.007076, 5.379294, 18.834883], [3.475368, 3.757919, 16.962817], [2.081025, 1.315087, 16.599978], [2.084343, 4.98083, 14.730021], [0.689846, 2.538337, 14.370409], [2.159313, 0.914676, 12.49747], [2.227648, 3.75934, 12.127587], [0.760256, 2.134913, 10.257191], [3.772299, 4.985569, 9.899816], [2.311186, 3.360904, 8.036065], [6.186849, 5.373926, 23.662026], [6.191803, 1.657579, 25.578871], [4.655116, 4.153765, 25.910749], [3.087869, 2.916441, 28.015961], [6.153556, 5.649311, 27.940838], [4.556573, 4.146211, 30.018409], [3.259489, 1.606206, 30.330249], [6.090759, 4.606566, 1.112884], [5.419929, 2.114793, 1.222486], [3.943253, 0.505176, 3.59383], [7.064413, 3.410581, 3.148883], [5.409666, 2.127451, 5.473431], [6.756804, 4.593352, 5.74388], [3.837746, 0.911049, 7.67065], [4.787426, 2.907186, 23.336408], [3.330915, 1.313797, 21.427055], [6.326561, 4.148985, 21.076897], [4.868249, 2.536764, 19.195412], [4.938153, 5.379187, 18.832052], [6.41164, 3.758128, 16.962827], [5.014303, 1.315959, 16.598295], [5.020748, 4.980551, 14.734478], [3.623667, 2.539569, 14.362414], [5.094977, 0.911889, 12.501494], [5.16644, 3.76093, 12.135293], [3.704516, 2.139442, 10.267754], [6.70941, 4.976227, 9.917394], [5.25137, 3.358641, 8.046778], [0.323433, 5.383478, 23.634743], [0.328697, 1.65475, 25.552515], [-1.202453, 4.16581, 25.863456], [6.111709, 2.857747, 28.037483], [0.239952, 5.669167, 28.033559], [-1.409823, 4.171272, 30.277167], [6.252588, 1.56873, 30.432448], [0.190857, 4.59575, 0.983457], [8.435286, 1.757873, 1.280997], [6.735413, 0.596461, 3.390985], [1.091044, 3.402606, 3.257381], [8.301435, 2.118756, 5.418575], [0.889171, 4.584326, 5.805975], [6.800205, 0.90772, 7.692558], [7.721208, 2.904186, 23.313897], [6.258737, 1.312348, 21.424679], [0.456721, 4.151293, 21.061974], [7.800412, 2.535885, 19.197177], [-0.935175, 5.379144, 18.830974], [0.543136, 3.758279, 16.96885], [7.950032, 1.317182, 16.59891], [-0.849078, 4.980172, 14.73716], [6.557238, 2.53901, 14.364542], [8.033942, 0.915589, 12.507144], [-0.699922, 3.761013, 12.138787], [6.64516, 2.135985, 10.278324], [0.83643, 4.981669, 9.894891], [-0.640252, 3.373225, 8.010397]]}}, {"cell": "clean Σ7(0001) twist boundary", "k_mesh": [5, 5, 1], "energy_eV": -210364.32520815844, "stress_GPa": [[0.4088, 0.0046, 0.0438], [0.0046, 0.4026, -0.0083], [0.0438, -0.0083, -0.0734]], "total_site_moment_bohr_magnetons": 0.0, "start_made_by": "relaxation in the learned potential PET-MAD", "start_angstrom": {"symbols": ["Ti", "Ti", "Ti", "Ti", "Ti", "Ti", "Ti", "Ti", "Ti", "Ti", "Ti", "Ti", "Ti", "Ti", "Ti", "Ti", "Ti", "Ti", "Ti", "Ti", "Ti", "Ti", "Ti", "Ti", "Ti", "Ti", "Ti", "Ti", "Ti", "Ti", "Ti", "Ti", "Ti", "Ti", "Ti", "Ti", "Ti", "Ti", "Ti", "Ti", "Ti", "Ti", "Ti", "Ti", "Ti", "Ti", "Ti", "Ti", "Ti", "Ti", "Ti", "Ti", "Ti", "Ti", "Ti", "Ti", "Ti", "Ti", "Ti", "Ti", "Ti", "Ti", "Ti", "Ti", "Ti", "Ti", "Ti", "Ti", "Ti", "Ti", "Ti", "Ti", "Ti", "Ti", "Ti", "Ti", "Ti", "Ti", "Ti", "Ti", "Ti", "Ti", "Ti", "Ti"], "cell": [[7.33775, 2.541871, 0.0], [1.46755, 7.625613, 0.0], [-0.807153, 4.109358, 27.962689]], "positions": [[0.026623, 4.550749, 22.176398], [5.825414, 6.242931, 24.492771], [1.443164, 7.153359, 22.154396], [-0.039264, 6.23098, 24.472934], [2.839313, 9.519885, 22.172895], [1.373653, 8.772107, 24.494245], [2.772875, 4.527202, 22.146873], [2.87773, 11.276286, 24.491378], [4.385766, 6.988224, 22.151148], [2.867953, 6.221687, 24.470263], [5.801226, 9.612466, 22.259482], [4.328165, 8.735731, 24.47146], [7.204472, 12.22364, 22.175711], [5.783534, 11.327519, 24.471704], [-0.05712, 4.52746, 26.816563], [8.087363, 9.731562, 1.180415], [1.414667, 7.071048, 26.822029], [0.752149, 2.10999, 1.174958], [2.874695, 9.606024, 26.821847], [2.220345, 4.650887, 1.187647], [4.339095, 12.153985, 26.8162], [3.68633, 7.198532, 1.180938], [4.343913, 7.060491, 26.81604], [3.691148, 2.105037, 1.180778], [5.809898, 9.608135, 26.809331], [5.155548, 4.652999, 1.175131], [7.278094, 12.149033, 26.82202], [6.615577, 7.187975, 1.174949], [2.20483, 8.016091, 3.504207], [8.003621, 9.708273, 5.82058], [2.246709, 2.931503, 3.525274], [0.825771, 2.035382, 5.821267], [3.702078, 5.523291, 3.525518], [2.229017, 4.646557, 5.737496], [5.16229, 8.037336, 3.526715], [3.644477, 7.270799, 5.84583], [5.152513, 2.982736, 3.5056], [5.257368, 9.73182, 5.850105], [6.65659, 5.486916, 3.502733], [5.19093, 4.739137, 5.824083], [8.069507, 8.028043, 3.524044], [6.587079, 7.105664, 5.842582], [1.187914, 5.883676, 19.805427], [6.852117, 8.249996, 17.506863], [4.00826, 4.930708, 19.802612], [2.271343, 4.645324, 17.484077], [0.864103, 8.848567, 19.831449], [6.462654, 11.196822, 17.506618], [3.422934, 7.851151, 19.801925], [1.804136, 7.528878, 17.486944], [6.150036, 6.64869, 19.827175], [4.536603, 6.490963, 17.485551], [3.073543, 10.793614, 19.823926], [-0.062819, 2.831692, 17.508059], [5.809677, 9.610839, 19.71884], [4.107738, 9.386911, 17.505388], [1.18703, 5.976793, 15.156475], [6.843214, 8.282229, 12.840503], [3.912207, 4.888755, 15.156302], [2.230226, 4.648986, 12.827987], [8.110665, 11.428146, 15.162122], [6.428339, 11.178031, 12.840684], [3.492051, 7.798444, 15.161759], [1.814521, 7.558761, 12.834696], [6.215722, 6.700261, 15.162282], [4.538192, 6.460579, 12.835219], [1.601905, 3.080992, 15.156294], [-0.080422, 2.830876, 12.834856], [5.800017, 9.610037, 15.168991], [4.118037, 9.370268, 12.840676], [1.178126, 6.009026, 10.490115], [6.842329, 8.375347, 8.191551], [3.922505, 4.872112, 10.49159], [2.220566, 4.648183, 8.278138], [8.093062, 11.42733, 10.488919], [4.9567, 3.465408, 8.173052], [3.493641, 7.768059, 10.511427], [1.880207, 7.610332, 8.169803], [6.226108, 6.730145, 10.510034], [4.607309, 6.407872, 8.195053], [1.567589, 3.0622, 10.49036], [7.16614, 5.410455, 8.165529], [5.7589, 9.613698, 10.512901], [4.021983, 9.328314, 8.194366]]}, "relaxed_by_dft_angstrom": {"symbols": ["Ti", "Ti", "Ti", "Ti", "Ti", "Ti", "Ti", "Ti", "Ti", "Ti", "Ti", "Ti", "Ti", "Ti", "Ti", "Ti", "Ti", "Ti", "Ti", "Ti", "Ti", "Ti", "Ti", "Ti", "Ti", "Ti", "Ti", "Ti", "Ti", "Ti", "Ti", "Ti", "Ti", "Ti", "Ti", "Ti", "Ti", "Ti", "Ti", "Ti", "Ti", "Ti", "Ti", "Ti", "Ti", "Ti", "Ti", "Ti", "Ti", "Ti", "Ti", "Ti", "Ti", "Ti", "Ti", "Ti", "Ti", "Ti", "Ti", "Ti", "Ti", "Ti", "Ti", "Ti", "Ti", "Ti", "Ti", "Ti", "Ti", "Ti", "Ti", "Ti", "Ti", "Ti", "Ti", "Ti", "Ti", "Ti", "Ti", "Ti", "Ti", "Ti", "Ti", "Ti"], "cell": [[7.33775, 2.541871, 0.0], [1.46755, 7.625613, 0.0], [-0.807153, 4.109358, 27.962689]], "positions": [[0.007538, 4.531087, 22.194856], [5.830472, 6.239214, 24.503041], [1.451933, 7.139139, 22.212168], [-0.025719, 6.205534, 24.46635], [2.840224, 9.545436, 22.193443], [1.378052, 8.770845, 24.504069], [2.784829, 4.533236, 22.210653], [2.882158, 11.272352, 24.502992], [4.376082, 6.989799, 22.211891], [2.869798, 6.218972, 24.490351], [5.806058, 9.609981, 22.290383], [4.308313, 8.737464, 24.465899], [7.233891, 12.211301, 22.194242], [5.804477, 11.345759, 24.466899], [-0.050602, 4.526741, 26.825124], [8.080845, 9.732282, 1.171854], [1.408092, 7.073894, 26.839852], [0.749481, 2.105907, 1.159146], [2.868053, 9.599207, 26.83786], [2.221505, 4.652288, 1.194995], [4.342495, 12.149384, 26.834923], [3.684075, 7.195319, 1.170644], [4.346168, 7.063703, 26.826334], [3.687748, 2.109639, 1.162055], [5.808738, 9.606734, 26.801983], [5.16219, 4.659815, 1.159118], [7.280762, 12.153115, 26.837832], [6.622151, 7.185128, 1.157126], [2.199771, 8.019809, 3.493937], [8.022705, 9.727936, 5.802122], [2.225766, 2.913264, 3.530079], [0.796352, 2.047722, 5.802736], [3.72193, 5.521559, 3.531079], [2.224185, 4.649041, 5.706595], [5.160445, 8.040051, 3.506627], [3.654161, 7.269223, 5.785087], [5.148085, 2.986671, 3.493986], [5.245414, 9.725786, 5.786325], [6.652191, 5.488178, 3.492909], [5.190019, 4.713587, 5.803535], [8.055962, 8.053489, 3.530628], [6.578311, 7.119883, 5.78481], [1.196551, 5.907739, 19.784879], [6.871194, 8.244237, 17.512423], [3.976363, 4.930169, 19.78408], [2.26679, 4.645786, 17.474254], [0.855242, 8.858607, 19.767669], [6.449977, 11.221532, 17.511423], [3.433357, 7.825809, 19.783466], [1.798564, 7.526868, 17.47533], [6.159613, 6.646559, 19.766432], [4.530526, 6.489388, 17.475281], [3.060123, 10.783664, 19.766154], [-0.06554, 2.829856, 17.487971], [5.804268, 9.610326, 19.68794], [4.085717, 9.368309, 17.511972], [1.190667, 5.967999, 15.140462], [6.839576, 8.291023, 12.856516], [3.911244, 4.893536, 15.140491], [2.229669, 4.650717, 12.820639], [8.1058, 11.425136, 15.143399], [6.421177, 11.177827, 12.858508], [3.485732, 7.800195, 15.153199], [1.815423, 7.554941, 12.844989], [6.21482, 6.704081, 15.151989], [4.544511, 6.458828, 12.843779], [1.609066, 3.081195, 15.13847], [-0.075557, 2.833887, 12.853579], [5.800575, 9.608305, 15.176339], [4.118999, 9.365486, 12.856487], [1.159049, 6.014785, 10.484555], [6.833692, 8.351283, 8.212099], [3.944527, 4.890713, 10.485006], [2.225975, 4.648697, 8.309038], [8.095783, 11.429166, 10.509007], [4.970121, 3.475358, 8.230824], [3.499718, 7.769634, 10.521697], [1.87063, 7.612464, 8.230546], [6.23168, 6.732154, 10.521648], [4.596886, 6.433213, 8.213512], [1.580266, 3.03749, 10.485555], [7.175001, 5.400415, 8.229309], [5.763454, 9.613237, 10.522724], [4.05388, 9.328853, 8.212898]]}}, {"cell": "Σ7(0001) twist boundary with one Rh", "site": "in place of one Ti, 0.2 Å from site 3, with like sites only 2.95 Å apart, 12 neighbours at 2.48–3.21 Å and the next at 3.80", "energy_from_the_grain_eV": -0.421, "k_mesh": [5, 5, 1], "energy_eV": -214276.59855856645, "stress_GPa": [[0.7089, 0.1407, 0.0478], [0.1407, 0.9483, 0.0171], [0.0478, 0.0171, 0.4429]], "total_site_moment_bohr_magnetons": 0.0, "start_made_by": "relaxation in the learned potential PET-MAD", "start_angstrom": {"symbols": ["Ti", "Ti", "Ti", "Ti", "Ti", "Ti", "Ti", "Ti", "Ti", "Ti", "Ti", "Ti", "Ti", "Ti", "Ti", "Ti", "Ti", "Ti", "Ti", "Ti", "Ti", "Ti", "Ti", "Ti", "Ti", "Ti", "Ti", "Ti", "Ti", "Ti", "Ti", "Ti", "Ti", "Ti", "Ti", "Ti", "Ti", "Ti", "Ti", "Ti", "Ti", "Ti", "Ti", "Ti", "Ti", "Ti", "Ti", "Ti", "Ti", "Ti", "Ti", "Ti", "Ti", "Ti", "Ti", "Ti", "Ti", "Ti", "Ti", "Ti", "Ti", "Ti", "Ti", "Ti", "Ti", "Ti", "Ti", "Ti", "Ti", "Ti", "Ti", "Rh", "Ti", "Ti", "Ti", "Ti", "Ti", "Ti", "Ti", "Ti", "Ti", "Ti", "Ti", "Ti"], "cell": [[7.33775, 2.541871, 0.0], [1.46755, 7.625613, 0.0], [-0.807153, 4.109358, 27.962689]], "positions": [[-0.004232, 4.585306, 22.219178], [5.828606, 6.29386, 24.520843], [1.440165, 7.162433, 22.220697], [-0.041303, 6.273387, 24.483386], [2.832178, 9.57932, 22.20157], [1.374954, 8.831215, 24.51375], [2.770528, 4.580872, 22.189628], [2.883364, 11.335528, 24.507849], [4.381039, 7.032792, 22.243751], [2.862955, 6.276149, 24.501294], [5.799334, 9.667876, 22.295985], [4.303255, 8.800763, 24.476779], [7.24598, 12.249929, 22.183491], [5.798977, 11.414745, 24.475277], [-0.050185, 4.606984, 26.843063], [8.08624, 9.824129, 1.184685], [1.407533, 7.151787, 26.854895], [0.72977, 2.206969, 1.170996], [2.86023, 9.682705, 26.851224], [2.212635, 4.755279, 1.206281], [4.344357, 12.229579, 26.850242], [3.689057, 7.308294, 1.191429], [4.345051, 7.149323, 26.842234], [3.691877, 2.205622, 1.17504], [5.801414, 9.693177, 26.821994], [5.164529, 4.766119, 1.180152], [7.273069, 12.227287, 26.852369], [6.623325, 7.289123, 1.211997], [2.192639, 8.151374, 3.519671], [8.042469, 9.893934, 5.780906], [2.229001, 3.014943, 3.523561], [0.824666, 2.188067, 5.815417], [3.710477, 5.624104, 3.520532], [2.253153, 4.7455, 5.68565], [5.181564, 8.135565, 3.565654], [3.616811, 7.334888, 5.792967], [5.158183, 3.112868, 3.498724], [5.200875, 9.866303, 5.736821], [6.65859, 5.646623, 3.557789], [5.194009, 4.85433, 5.816421], [8.037613, 8.180025, 3.588663], [6.590018, 7.316669, 6.087396], [1.216594, 5.861577, 19.796887], [6.880206, 8.162803, 17.5097], [3.996137, 4.857276, 19.762547], [2.272403, 4.570568, 17.464018], [0.846863, 8.802776, 19.753171], [6.451804, 11.13057, 17.497054], [3.435623, 7.762444, 19.784219], [1.809168, 7.451599, 17.46845], [6.172366, 6.57708, 19.795791], [4.541571, 6.414058, 17.477318], [3.077055, 10.726903, 19.743832], [-0.063459, 2.754259, 17.481803], [5.814946, 9.53283, 19.68588], [4.089148, 9.287306, 17.508508], [1.192956, 5.874819, 15.139568], [6.845964, 8.169101, 12.812423], [3.922282, 4.798392, 15.128291], [2.239918, 4.552238, 12.813619], [8.11205, 11.331015, 15.126654], [6.405245, 11.051823, 12.835102], [3.490156, 7.69739, 15.139839], [1.803721, 7.433178, 12.833809], [6.224005, 6.608185, 15.146001], [4.560468, 6.334939, 12.826444], [1.61722, 2.981887, 15.127823], [-0.069844, 2.720022, 12.8351], [5.806718, 9.508566, 15.164676], [4.138499, 9.24332, 12.843277], [1.148487, 5.818389, 10.477305], [6.853298, 8.508975, 8.264755], [3.939619, 4.770548, 10.462038], [2.226366, 4.521726, 8.279066], [8.087464, 11.328957, 10.502347], [4.969795, 3.474679, 8.196221], [3.449938, 7.64563, 10.527924], [1.8495, 7.527169, 8.248601], [6.248448, 6.640166, 10.500628], [4.552986, 6.408126, 8.206024], [1.636534, 2.891569, 10.488047], [7.220706, 5.313365, 8.275555], [5.807497, 9.437917, 10.47298], [4.09768, 9.214746, 8.191395]]}, "relaxed_by_dft_angstrom": {"symbols": ["Ti", "Ti", "Ti", "Ti", "Ti", "Ti", "Ti", "Ti", "Ti", "Ti", "Ti", "Ti", "Ti", "Ti", "Ti", "Ti", "Ti", "Ti", "Ti", "Ti", "Ti", "Ti", "Ti", "Ti", "Ti", "Ti", "Ti", "Ti", "Ti", "Ti", "Ti", "Ti", "Ti", "Ti", "Ti", "Ti", "Ti", "Ti", "Ti", "Ti", "Ti", "Ti", "Ti", "Ti", "Ti", "Ti", "Ti", "Ti", "Ti", "Ti", "Ti", "Ti", "Ti", "Ti", "Ti", "Ti", "Ti", "Ti", "Ti", "Ti", "Ti", "Ti", "Ti", "Ti", "Ti", "Ti", "Ti", "Ti", "Ti", "Ti", "Ti", "Rh", "Ti", "Ti", "Ti", "Ti", "Ti", "Ti", "Ti", "Ti", "Ti", "Ti", "Ti", "Ti"], "cell": [[7.33775, 2.541871, 0.0], [1.46755, 7.625613, 0.0], [-0.807153, 4.109358, 27.962689]], "positions": [[0.001967, 4.592696, 22.217182], [5.832799, 6.288857, 24.518777], [1.446718, 7.17278, 22.212652], [-0.033174, 6.270522, 24.486854], [2.84436, 9.594719, 22.204937], [1.382655, 8.826639, 24.507153], [2.783199, 4.588093, 22.206988], [2.887441, 11.335447, 24.50746], [4.377391, 7.048038, 22.24642], [2.864278, 6.272577, 24.499196], [5.808462, 9.671597, 22.297707], [4.311698, 8.800153, 24.478926], [7.24754, 12.257344, 22.180293], [5.806705, 11.406909, 24.478], [-0.050727, 4.589891, 26.84502], [8.086665, 9.778452, 1.186434], [1.409418, 7.130166, 26.853884], [0.72424, 2.17642, 1.182556], [2.862331, 9.667743, 26.857155], [2.208977, 4.708307, 1.202571], [4.349036, 12.211192, 26.856459], [3.690183, 7.284842, 1.190186], [4.349471, 7.129929, 26.845431], [3.693794, 2.16726, 1.183843], [5.80571, 9.679292, 26.831389], [5.17331, 4.723213, 1.182516], [7.275676, 12.207968, 26.857815], [6.620221, 7.25224, 1.216797], [2.175637, 8.115535, 3.514244], [8.036363, 9.80714, 5.792381], [2.237524, 2.935065, 3.520067], [0.80591, 2.126976, 5.866947], [3.700115, 5.566614, 3.490468], [2.280476, 4.648118, 5.694872], [5.214711, 8.100277, 3.586043], [3.622898, 7.258266, 5.731908], [5.1418, 3.06046, 3.503931], [5.211432, 9.794461, 5.800872], [6.654023, 5.608706, 3.572757], [5.187513, 4.826727, 5.800979], [8.051465, 8.106208, 3.601924], [6.608256, 7.259873, 6.126982], [1.203497, 5.854858, 19.793954], [6.871793, 8.17375, 17.503543], [3.9862, 4.848769, 19.764688], [2.264167, 4.574941, 17.465482], [0.837246, 8.797665, 19.750271], [6.452427, 11.128653, 17.496777], [3.43648, 7.756331, 19.788329], [1.808848, 7.456919, 17.468682], [6.166545, 6.579621, 19.78686], [4.543509, 6.416325, 17.480752], [3.062872, 10.717083, 19.742949], [-0.0693, 2.765038, 17.482481], [5.805933, 9.533983, 19.690916], [4.090781, 9.294547, 17.506793], [1.182248, 5.901617, 15.143085], [6.839248, 8.206084, 12.780157], [3.925211, 4.815877, 15.138301], [2.25733, 4.591519, 12.831275], [8.110742, 11.358105, 15.12128], [6.404968, 11.087264, 12.830784], [3.489264, 7.710497, 15.144131], [1.807268, 7.482057, 12.827507], [6.226386, 6.634591, 15.135214], [4.556744, 6.368554, 12.822212], [1.610232, 2.992945, 15.119722], [-0.08578, 2.779422, 12.811625], [5.803223, 9.525089, 15.157963], [4.141228, 9.27032, 12.833707], [1.173111, 5.84505, 10.516953], [6.905691, 8.539648, 8.226344], [3.952987, 4.821606, 10.454149], [2.231264, 4.551084, 8.27549], [8.076774, 11.358046, 10.493905], [4.977881, 3.533637, 8.145236], [3.447244, 7.677972, 10.533618], [1.83756, 7.599992, 8.211959], [6.187373, 6.731842, 10.465685], [4.522211, 6.458544, 8.163326], [1.638837, 2.97163, 10.527226], [7.239775, 5.380243, 8.294436], [5.820074, 9.529151, 10.46558], [4.034314, 9.276054, 8.222614]]}}, {"cell": "Σ7(0001) twist boundary with one Rh", "site": "in place of one Ti, 0.1 Å from site 2, with like sites only 2.93 Å apart, 12 neighbours at 2.42–3.12 Å and the next at 4.00", "energy_from_the_grain_eV": -0.344, "k_mesh": [5, 5, 1], "energy_eV": -214276.5202592536, "stress_GPa": [[0.7658, -0.0425, -0.0312], [-0.0425, 0.9231, -0.0258], [-0.0312, -0.0258, 0.4904]], "total_site_moment_bohr_magnetons": 0.0, "start_made_by": "relaxation in the learned potential PET-MAD", "start_angstrom": {"symbols": ["Ti", "Ti", "Ti", "Ti", "Ti", "Ti", "Ti", "Ti", "Ti", "Ti", "Ti", "Ti", "Ti", "Ti", "Ti", "Ti", "Ti", "Ti", "Ti", "Ti", "Ti", "Ti", "Ti", "Ti", "Ti", "Ti", "Ti", "Ti", "Ti", "Ti", "Ti", "Ti", "Ti", "Ti", "Ti", "Ti", "Ti", "Ti", "Ti", "Ti", "Ti", "Ti", "Ti", "Ti", "Ti", "Ti", "Ti", "Ti", "Ti", "Ti", "Ti", "Ti", "Ti", "Ti", "Ti", "Ti", "Ti", "Ti", "Ti", "Ti", "Ti", "Ti", "Ti", "Ti", "Ti", "Ti", "Ti", "Ti", "Ti", "Ti", "Ti", "Ti", "Ti", "Ti", "Ti", "Rh", "Ti", "Ti", "Ti", "Ti", "Ti", "Ti", "Ti", "Ti"], "cell": [[7.33775, 2.541871, 0.0], [1.46755, 7.625613, 0.0], [-0.807153, 4.109358, 27.962689]], "positions": [[-0.011688, 4.486578, 22.192771], [5.789025, 6.192465, 24.50481], [1.4307, 7.110164, 22.233492], [-0.058011, 6.150705, 24.473958], [2.814975, 9.522802, 22.186931], [1.345911, 8.723569, 24.520675], [2.783159, 4.4897, 22.238143], [2.843953, 11.223242, 24.518045], [4.351729, 6.945912, 22.182796], [2.83844, 6.170067, 24.502289], [5.779199, 9.559088, 22.297181], [4.270267, 8.684293, 24.477565], [7.19668, 12.165924, 22.223351], [5.770118, 11.280258, 24.488991], [-0.095253, 4.45082, 26.837376], [8.011319, 9.640245, 1.177452], [1.359336, 6.999525, 26.853919], [0.68577, 2.018323, 1.185313], [2.830952, 9.527705, 26.854101], [2.177761, 4.573561, 1.209131], [4.30141, 12.080074, 26.856695], [3.631984, 7.098768, 1.186556], [4.296828, 6.996901, 26.841266], [3.633343, 2.021653, 1.181181], [5.762567, 9.527669, 26.824895], [5.111772, 4.569154, 1.215256], [7.23514, 12.081272, 26.854998], [6.571634, 7.077211, 1.185562], [2.152621, 7.893739, 3.481721], [8.01703, 9.623278, 5.752734], [2.150188, 2.792309, 3.529623], [0.785208, 1.911854, 5.82378], [3.682873, 5.386903, 3.584213], [2.047587, 4.513239, 5.677256], [5.094025, 7.949397, 3.526202], [3.601621, 7.093265, 5.771332], [5.087301, 2.894074, 3.558043], [5.213496, 9.599109, 5.791524], [6.563528, 5.357927, 3.566582], [5.081321, 4.521051, 6.117732], [7.983771, 7.940706, 3.527754], [6.472659, 7.019833, 5.826409], [1.213245, 5.963582, 19.773294], [6.895953, 8.329421, 17.503664], [3.978445, 4.997492, 19.800675], [2.287125, 4.725587, 17.471795], [0.887742, 8.924609, 19.791365], [6.475963, 11.309475, 17.509227], [3.461571, 7.896364, 19.763408], [1.821098, 7.611071, 17.473972], [6.176885, 6.717161, 19.732714], [4.552545, 6.566821, 17.461642], [3.083138, 10.826273, 19.768853], [-0.038768, 2.906683, 17.481599], [5.831106, 9.685639, 19.685007], [4.121591, 9.45108, 17.497915], [1.230392, 6.072697, 15.12359], [6.886726, 8.43168, 12.823945], [3.947069, 4.993438, 15.140157], [2.274827, 4.772406, 12.808762], [8.137757, 11.529489, 15.140757], [6.465508, 11.294389, 12.80919], [3.521878, 7.908757, 15.137374], [1.866353, 7.679157, 12.827538], [6.257573, 6.813485, 15.136803], [4.580229, 6.566514, 12.842165], [1.651344, 3.178349, 15.126392], [-0.023769, 2.94636, 12.846679], [5.84221, 9.711446, 15.153087], [4.196232, 9.474569, 12.826739], [1.267586, 6.086819, 10.454501], [6.999723, 8.320913, 8.170848], [4.033004, 5.010967, 10.498087], [2.458914, 4.620139, 8.240801], [8.140932, 11.581908, 10.521288], [5.123551, 3.363992, 8.307904], [3.552143, 7.908006, 10.512015], [1.903705, 7.623625, 8.20558], [6.282517, 6.887439, 10.546248], [4.702064, 6.57186, 8.234378], [1.627604, 3.172051, 10.484159], [7.276159, 5.472581, 8.246652], [5.853091, 9.805118, 10.403497], [4.06767, 9.37083, 8.231099]]}, "relaxed_by_dft_angstrom": {"symbols": ["Ti", "Ti", "Ti", "Ti", "Ti", "Ti", "Ti", "Ti", "Ti", "Ti", "Ti", "Ti", "Ti", "Ti", "Ti", "Ti", "Ti", "Ti", "Ti", "Ti", "Ti", "Ti", "Ti", "Ti", "Ti", "Ti", "Ti", "Ti", "Ti", "Ti", "Ti", "Ti", "Ti", "Ti", "Ti", "Ti", "Ti", "Ti", "Ti", "Ti", "Ti", "Ti", "Ti", "Ti", "Ti", "Ti", "Ti", "Ti", "Ti", "Ti", "Ti", "Ti", "Ti", "Ti", "Ti", "Ti", "Ti", "Ti", "Ti", "Ti", "Ti", "Ti", "Ti", "Ti", "Ti", "Ti", "Ti", "Ti", "Ti", "Ti", "Ti", "Ti", "Ti", "Ti", "Ti", "Rh", "Ti", "Ti", "Ti", "Ti", "Ti", "Ti", "Ti", "Ti"], "cell": [[7.33775, 2.541871, 0.0], [1.46755, 7.625613, 0.0], [-0.807153, 4.109358, 27.962689]], "positions": [[-0.022959, 4.472568, 22.197026], [5.786642, 6.180684, 24.502383], [1.423463, 7.084658, 22.245192], [-0.063266, 6.143797, 24.475551], [2.810851, 9.508065, 22.187328], [1.348639, 8.714351, 24.519182], [2.77952, 4.476304, 22.233057], [2.842712, 11.215044, 24.517672], [4.343733, 6.936735, 22.195874], [2.842926, 6.160889, 24.499664], [5.771692, 9.545743, 22.296871], [4.271922, 8.679448, 24.480476], [7.191407, 12.143626, 22.221193], [5.768883, 11.269693, 24.49032], [-0.090616, 4.456558, 26.844705], [8.026631, 9.670423, 1.178253], [1.362433, 7.006764, 26.863409], [0.692831, 2.041855, 1.192547], [2.834591, 9.537788, 26.860011], [2.188596, 4.596548, 1.208726], [4.303022, 12.082232, 26.859508], [3.640481, 7.124475, 1.204074], [4.299394, 7.006569, 26.847923], [3.649633, 2.037195, 1.179591], [5.763461, 9.531379, 26.83363], [5.11416, 4.592092, 1.213904], [7.234278, 12.08762, 26.857816], [6.573618, 7.097114, 1.193102], [2.182269, 7.938055, 3.508657], [8.005807, 9.683551, 5.768856], [2.177452, 2.86184, 3.525824], [0.830673, 1.987908, 5.828913], [3.694372, 5.45593, 3.599276], [2.085812, 4.606426, 5.704972], [5.11221, 7.985447, 3.549589], [3.629878, 7.193454, 5.855452], [5.107811, 2.939405, 3.549043], [5.211829, 9.684518, 5.804617], [6.589906, 5.4077, 3.568271], [5.103314, 4.618081, 6.04123], [7.997458, 7.98011, 3.520401], [6.525895, 7.08559, 5.838681], [1.222873, 5.978602, 19.776473], [6.901536, 8.330057, 17.503659], [3.990298, 4.997636, 19.802362], [2.294022, 4.721694, 17.475384], [0.887157, 8.931459, 19.775441], [6.482873, 11.295341, 17.503073], [3.475169, 7.904247, 19.763763], [1.833145, 7.612626, 17.474736], [6.193678, 6.72434, 19.734161], [4.563574, 6.557906, 17.462471], [3.089173, 10.831957, 19.770828], [-0.029108, 2.900365, 17.483663], [5.83681, 9.691535, 19.689624], [4.134175, 9.45035, 17.495526], [1.234762, 6.05529, 15.130383], [6.881171, 8.387358, 12.814702], [3.955924, 4.961834, 15.13987], [2.277156, 4.727996, 12.826959], [8.135085, 11.508419, 15.13678], [6.469831, 11.256229, 12.77272], [3.526487, 7.885203, 15.137161], [1.863118, 7.663049, 12.819272], [6.259996, 6.794223, 15.130106], [4.567463, 6.518632, 12.837184], [1.64923, 3.148794, 15.128219], [-0.039077, 2.906444, 12.829381], [5.848244, 9.694252, 15.147233], [4.207521, 9.443034, 12.815432], [1.270026, 6.034746, 10.505646], [6.963176, 8.350509, 8.164704], [3.992797, 4.940071, 10.500201], [2.308028, 4.60163, 8.269395], [8.118001, 11.511084, 10.481844], [5.036881, 3.419081, 8.138313], [3.546053, 7.855099, 10.522405], [1.920622, 7.537613, 8.221905], [6.273261, 6.835955, 10.5307], [4.675695, 6.48227, 8.256492], [1.593829, 3.115103, 10.514402], [7.235188, 5.448164, 8.201996], [5.857426, 9.754671, 10.396135], [4.016248, 9.351472, 8.211494]]}}, {"cell": "Σ7(0001) twist boundary with one Rh", "site": "in place of one Ti, 0.8 Å from site 1, with like sites only 2.60 Å apart, 5 neighbours at 2.45–2.72 Å and the next at 2.95", "energy_from_the_grain_eV": -0.266, "k_mesh": [5, 5, 1], "energy_eV": -214276.44531752117, "stress_GPa": [[0.7062, 0.2398, -0.1389], [0.2398, 0.851, -0.7715], [-0.1389, -0.7715, 0.3631]], "total_site_moment_bohr_magnetons": 0.0, "start_made_by": "relaxation in the learned potential PET-MAD", "start_angstrom": {"symbols": ["Ti", "Ti", "Ti", "Ti", "Ti", "Ti", "Ti", "Ti", "Ti", "Ti", "Ti", "Ti", "Ti", "Ti", "Ti", "Ti", "Ti", "Ti", "Ti", "Ti", "Ti", "Ti", "Ti", "Ti", "Ti", "Ti", "Ti", "Ti", "Ti", "Ti", "Ti", "Ti", "Ti", "Ti", "Ti", "Ti", "Ti", "Ti", "Ti", "Ti", "Ti", "Ti", "Ti", "Ti", "Ti", "Ti", "Ti", "Ti", "Ti", "Ti", "Ti", "Ti", "Ti", "Ti", "Ti", "Ti", "Ti", "Ti", "Ti", "Ti", "Ti", "Ti", "Ti", "Ti", "Ti", "Ti", "Ti", "Ti", "Ti", "Ti", "Ti", "Ti", "Ti", "Rh", "Ti", "Ti", "Ti", "Ti", "Ti", "Ti", "Ti", "Ti", "Ti", "Ti"], "cell": [[7.33775, 2.541871, 0.0], [1.46755, 7.625613, 0.0], [-0.807153, 4.109358, 27.962689]], "positions": [[-0.003514, 4.395752, 22.184069], [5.792853, 6.098005, 24.49821], [1.447176, 7.035444, 22.231854], [-0.044878, 6.049307, 24.467351], [2.82466, 9.46255, 22.187445], [1.350933, 8.626267, 24.518245], [2.808557, 4.400155, 22.26482], [2.846606, 11.125903, 24.525565], [4.355473, 6.880978, 22.167302], [2.846645, 6.077106, 24.500334], [5.791096, 9.46572, 22.296178], [4.276833, 8.590273, 24.478213], [7.186744, 12.085139, 22.231461], [5.780548, 11.177147, 24.493533], [-0.090146, 4.338419, 26.83563], [8.03968, 9.492054, 1.181117], [1.363626, 6.884748, 26.849937], [0.700398, 1.881691, 1.179042], [2.832435, 9.402424, 26.854005], [2.166784, 4.41735, 1.246201], [4.303398, 11.960134, 26.856938], [3.639241, 6.94573, 1.182295], [4.3079, 6.873213, 26.838428], [3.615752, 1.881734, 1.170601], [5.767597, 9.414039, 26.82168], [5.10735, 4.428419, 1.175911], [7.2467, 11.968966, 26.855029], [6.58423, 6.972957, 1.179074], [2.156451, 7.797829, 3.484753], [8.066854, 9.442774, 5.779917], [2.17729, 2.686608, 3.575299], [0.685594, 1.863337, 5.821088], [3.603632, 5.215927, 3.58906], [2.105141, 4.281679, 6.126686], [5.07922, 7.759336, 3.509382], [3.544617, 6.910792, 5.724604], [5.118678, 2.660134, 3.498558], [5.198028, 9.360766, 5.753817], [6.557418, 5.235343, 3.500603], [5.112208, 4.308953, 5.704486], [8.042024, 7.764857, 3.592538], [6.460688, 6.889198, 5.806373], [1.201467, 5.985666, 19.753812], [6.888417, 8.382433, 17.50154], [3.960545, 5.025479, 19.811022], [2.284225, 4.765561, 17.477588], [0.896578, 8.951438, 19.79208], [6.478981, 11.361027, 17.514238], [3.473744, 7.91921, 19.759061], [1.821246, 7.657254, 17.476757], [6.171395, 6.757093, 19.712817], [4.546614, 6.609778, 17.456589], [3.074234, 10.840496, 19.791255], [-0.037673, 2.953974, 17.483688], [5.826664, 9.73113, 19.688222], [4.122469, 9.497948, 17.496838], [1.232983, 6.139087, 15.135298], [6.899775, 8.5009, 12.848708], [3.950135, 5.064533, 15.141134], [2.28319, 4.8649, 12.792781], [8.141728, 11.594751, 15.135066], [6.474371, 11.411878, 12.842363], [3.523079, 7.976061, 15.132472], [1.852589, 7.757535, 12.825984], [6.251321, 6.873196, 15.136353], [4.57806, 6.677917, 12.82905], [1.647155, 3.248536, 15.134354], [-0.011602, 3.042879, 12.841142], [5.840043, 9.78594, 15.157792], [4.166979, 9.577984, 12.828167], [1.222022, 6.208648, 10.471299], [6.888924, 8.563189, 8.189171], [3.976684, 5.118272, 10.478805], [2.385658, 5.413519, 8.338085], [8.171711, 11.686988, 10.492731], [5.061802, 3.866549, 8.29663], [3.541983, 8.075354, 10.476453], [1.889325, 7.954319, 8.190003], [6.23783, 6.948856, 10.535174], [4.669189, 6.896406, 8.201897], [1.695717, 3.365362, 10.495601], [7.385449, 5.757505, 8.254096], [5.872392, 9.839447, 10.496339], [4.172937, 9.786462, 8.204884]]}, "relaxed_by_dft_angstrom": {"symbols": ["Ti", "Ti", "Ti", "Ti", "Ti", "Ti", "Ti", "Ti", "Ti", "Ti", "Ti", "Ti", "Ti", "Ti", "Ti", "Ti", "Ti", "Ti", "Ti", "Ti", "Ti", "Ti", "Ti", "Ti", "Ti", "Ti", "Ti", "Ti", "Ti", "Ti", "Ti", "Ti", "Ti", "Ti", "Ti", "Ti", "Ti", "Ti", "Ti", "Ti", "Ti", "Ti", "Ti", "Ti", "Ti", "Ti", "Ti", "Ti", "Ti", "Ti", "Ti", "Ti", "Ti", "Ti", "Ti", "Ti", "Ti", "Ti", "Ti", "Ti", "Ti", "Ti", "Ti", "Ti", "Ti", "Ti", "Ti", "Ti", "Ti", "Ti", "Ti", "Ti", "Ti", "Rh", "Ti", "Ti", "Ti", "Ti", "Ti", "Ti", "Ti", "Ti", "Ti", "Ti"], "cell": [[7.33775, 2.541871, 0.0], [1.46755, 7.625613, 0.0], [-0.807153, 4.109358, 27.962689]], "positions": [[-0.022001, 4.37294, 22.193027], [5.780917, 6.077125, 24.495153], [1.429886, 6.990434, 22.254824], [-0.059677, 6.034136, 24.472057], [2.814015, 9.435275, 22.186089], [1.353676, 8.609888, 24.517748], [2.806255, 4.37817, 22.256931], [2.838026, 11.112198, 24.522874], [4.347018, 6.862386, 22.171058], [2.855955, 6.067978, 24.499367], [5.779671, 9.444913, 22.292129], [4.282054, 8.57889, 24.479763], [7.182499, 12.044368, 22.233366], [5.77677, 11.151466, 24.496635], [-0.093143, 4.327495, 26.840812], [8.042958, 9.487867, 1.186297], [1.360809, 6.875475, 26.854761], [0.703173, 1.886829, 1.192042], [2.834564, 9.397185, 26.861108], [2.17129, 4.416216, 1.235646], [4.300945, 11.953645, 26.848131], [3.635621, 6.942248, 1.183576], [4.303045, 6.869584, 26.847992], [3.613817, 1.875075, 1.180805], [5.762402, 9.404375, 26.840393], [5.09978, 4.423095, 1.189963], [7.24294, 11.959866, 26.858454], [6.582019, 6.97125, 1.186711], [2.156869, 7.794183, 3.485646], [8.045485, 9.404431, 5.786441], [2.177844, 2.709444, 3.569844], [0.706513, 1.822313, 5.837561], [3.572875, 5.208659, 3.614021], [2.084991, 4.2746, 6.12503], [5.078829, 7.761818, 3.511326], [3.544493, 6.902939, 5.781962], [5.117777, 2.630124, 3.502534], [5.17156, 9.381972, 5.796136], [6.565738, 5.227079, 3.51391], [5.115178, 4.296965, 5.721619], [8.058329, 7.736113, 3.585819], [6.467446, 6.870654, 5.810573], [1.216831, 6.034363, 19.756576], [6.894939, 8.402029, 17.502224], [3.97597, 5.046144, 19.817497], [2.29265, 4.785553, 17.480375], [0.893136, 8.983049, 19.775134], [6.481236, 11.367653, 17.506971], [3.487842, 7.94935, 19.747341], [1.835241, 7.679064, 17.47579], [6.192802, 6.790165, 19.717073], [4.558451, 6.621745, 17.452323], [3.084848, 10.868342, 19.789493], [-0.023619, 2.966324, 17.486236], [5.832415, 9.757385, 19.691285], [4.136183, 9.519404, 17.491711], [1.239272, 6.149294, 15.13806], [6.910341, 8.497082, 12.832656], [3.952602, 5.072389, 15.142936], [2.273867, 4.871429, 12.775527], [8.145955, 11.599298, 15.135515], [6.485299, 11.409658, 12.836561], [3.526909, 7.990607, 15.119725], [1.859251, 7.759393, 12.813659], [6.25698, 6.880327, 15.134975], [4.581426, 6.689216, 12.827775], [1.657356, 3.261683, 15.133163], [-0.003874, 3.038986, 12.839253], [5.845151, 9.791407, 15.143462], [4.173652, 9.600762, 12.812018], [1.251222, 6.214748, 10.459286], [6.882331, 8.582737, 8.163351], [3.956452, 5.109981, 10.511396], [2.424795, 5.404664, 8.277424], [8.189075, 11.6926, 10.482045], [5.039932, 3.850316, 8.277376], [3.533981, 8.078405, 10.468742], [1.899808, 7.98555, 8.148963], [6.247057, 6.935979, 10.553996], [4.664217, 6.908471, 8.215675], [1.664216, 3.403642, 10.482837], [7.341963, 5.779763, 8.210173], [5.876347, 9.831308, 10.495859], [4.139135, 9.812689, 8.212401]]}}], "run_times": ["r²SCAN lattice constants in the DFT code (2 atoms): 86 s on 16 vCPUs (Intel Xeon).", "r²SCAN equation of state in the DFT code (2 atoms): 23 s on 16 vCPUs (Intel Xeon).", "vibrations with the learned potential PET-MAD (96 atoms): 45 s on 16 vCPUs (AMD EPYC).", "search for sites, and vibrations, with the learned potential PET-MAD, 4 runs (84 to 112 atoms): 136 to 546 s each on 16 vCPUs (AMD EPYC, Intel Xeon).", "r²SCAN relaxation, 15 runs (84 to 113 atoms): 31 to 1,221 s each on 16 vCPUs (AMD EPYC, Intel Xeon).", "search for the boundary's structure with the learned potential PET-MAD, 3 runs (84 to 112 atoms): 113 to 236 s each on 16 vCPUs (AMD EPYC, Intel Xeon)."]}